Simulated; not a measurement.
{"series": "Added H atoms in amorphous In–Si oxides", "what_changes": "Si's share of the cations, with the O that keeps every cation fully oxidised, and the cells' size and rate of cooling where the members' names differ in them. Size alone can do as much as a cation, since In-rich cells of 60 metal atoms quenched 2 to 3% denser than those of 72. Films of In, Ga and Zn alone, but for In₂O₃ in its smaller cells, were quenched by another version of the learned potential", "about": "These values are gathered from the members' own records, and the series may have further members that aren't given here. A pair of members is compared in the methods that have both. The methods disagree on it if two put it in opposite orders, each by more than any stated margin, and it's otherwise too close to tell if one is within that margin. Signs are counted likewise. A percentage is null where the mean size is within the margin. Agreement between methods doesn't show that they're right.", "quantities": [{"quantity": "the share of sites that aren't at charge +1 with the Fermi level at the conduction edge, before any hop, in %", "methods_and_checks": ["Plane-wave PAW DFT, in periodic amorphous cells of 52 to 72 metal atoms that a learned potential quenched and r²SCAN relaxed. r²SCAN found the structures, and the hybrids are single points there. DD-PBE0 has 1/ε∞ of exact exchange, and HISS is a double range-separated hybrid. \"HSE06, relaxed\" is no single point, but has each structure converged again in HSE06. At each charge DFT relaxed starting structures about the site, and for a full shell that stayed there a learned potential proposed more. The lowest form at the site was taken, which needn't be the lowest in the cell. Where hops were searched, it then settled, step by step, into any lower minimum that it reaches with its electrons kept, either over less than 0.2 eV or, if that minimum is no hop away, by a way no higher than its lowest hop. Values are for the settled form unless they say otherwise. H was searched throughout one sphere, of radius 3.5 Å about an O, so its forms lie at different places. At +1 it's a hydroxyl. At −1 it was searched as H⁻ on metal, and separately as a hydroxyl beside two electrons that metals trap within 4.2 Å of the H, and a level takes the lower of those in each method unless it says otherwise. That second search mostly began by drawing two metals together as the O between them made way, or by making room for a lone pair on any Sn, Sb or Ge. It had no learned potential, hops or settling, so how fast its form arises is unknown, and charge 0 wasn't started from it. A formation energy has the Fermi level at the conduction edge, counts O from ½O₂ and H from ½H₂ at rest, and has Kumagai and Oba's correction for a charge's images. A level (q/q′) is the Fermi level at which those charges tie. Levels are counted from the same method's conduction edge in the perfect cell, with its atoms at rest, so a negative one is in the gap and a positive one in the band. A site that traps nothing in r²SCAN counts as a donor in the hybrids too, in which no search was made. A random sample of defects was repeated, across some tens of amorphous oxides of In or Sn with various other cations. From each method's conduction edge, 136 levels lay on average 0.53 eV higher in r²SCAN than in the RPA with G₀W₀'s edge, and 0.38 higher in HSE06 (20 and 14% of G₀W₀'s gap). DD-PBE0's and HISS's differed from the RPA's by 2 and 4% of it (root mean squares), though their gaps are 19 and 23% wider. None of those was a one-electron level, or that of a hydroxyl's own search. Shallow forms may ionise in a larger cell. Nothing that this method gives for defects in this film has been checked against measurements. Against six measured amorphous oxides with Sn or Mg, HSE06's gaps were on average 31% too narrow, and HISS's and DD-PBE0's 12 and 15% off (root mean squares). What follows is of the same method in oxides of In, Ga and Zn alone. We found no measured thermodynamic level or formation energy of this defect in an amorphous film, so those and their trends with composition are unchecked. r²SCAN and HSE06 make H a shallow donor in crystalline ZnO, In₂O₃ and β-Ga₂O₃, as H or muonium is observed to be, while DD-PBE0 and HISS put its (+1/−1) level 0.3 eV under β-Ga₂O₃'s conduction edge. In dense amorphous InGaZnO₄ each method makes the lowest H⁺ stabler than the lowest H⁻ up to the conduction edge, in all eight cells, and in HSE06 no neutral atom was stable at any of 58 sites, as measured carriers and muons imply. A hydroxyl beside two trapped electrons, which was searched after that check, is stabler than the cell's lowest H⁺ at the edge in one of them in DD-PBE0 and HISS, and in none in r²SCAN or HSE06. With no bar set, H⁻'s filled level there (at the 50 or so sites where it stood out from the valence band) was on average 27% shallower in HSE06 than a measured state that grows with H but may be OH's, and 3 to 6% deeper in HISS and DD-PBE0. Five of hydrogen's harmonic wavenumbers in crystalline ZnO and In₂O₃ were 5.3% from measured ones in r²SCAN (root mean square, with the stretches' anharmonicity taken out), which just misses our bar of 5%. HSE06's gap of amorphous InGaZnO₄ is 21% under measured ones, and DD-PBE0's and HISS's are 8 to 9% over."], "members": [{"member": "In₂O₃, in cells of 150 atoms, cooled at 30 K/ps", "note": "Of 18 sites.", "r²SCAN": 0.0, "HSE06": 0.0, "DD-PBE0": 0.0, "HISS": 0.0}, {"member": "In:Si = 14:1, in cells of 152 atoms, cooled at 30 K/ps", "note": "Of 18 sites.", "r²SCAN": 0.0, "HSE06": 0.0, "DD-PBE0": 0.0, "HISS": 0.0}, {"member": "In:Si = 5:1, in cells of 155 atoms, cooled at 30 K/ps", "note": "Of 18 sites.", "r²SCAN": 0.0, "HSE06": 0.0, "DD-PBE0": 0.0, "HISS": 0.0}], "agreement": {"margin": 16.0, "all methods": {"on_each_member's_sign": {"agree": 0, "disagree": 0, "too_close_to_tell": 3}, "on_each_pair's_order": {"agree": 0, "disagree": 0, "too_close_to_tell": 3}}, "HSE06 against r²SCAN": {"on_each_member's_sign": {"agree": 0, "disagree": 0, "too_close_to_tell": 3}, "on_each_pair's_order": {"agree": 0, "disagree": 0, "too_close_to_tell": 3}, "mean_difference": 0.0, "mean_absolute_difference_as_percent_of_the_mean_size": null, "mean_absolute_difference_in_changes_between_members_as_percent_of_their_mean_size": null}, "DD-PBE0 against r²SCAN": {"on_each_member's_sign": {"agree": 0, "disagree": 0, "too_close_to_tell": 3}, "on_each_pair's_order": {"agree": 0, "disagree": 0, "too_close_to_tell": 3}, "mean_difference": 0.0, "mean_absolute_difference_as_percent_of_the_mean_size": null, "mean_absolute_difference_in_changes_between_members_as_percent_of_their_mean_size": null}, "HISS against r²SCAN": {"on_each_member's_sign": {"agree": 0, "disagree": 0, "too_close_to_tell": 3}, "on_each_pair's_order": {"agree": 0, "disagree": 0, "too_close_to_tell": 3}, "mean_difference": 0.0, "mean_absolute_difference_as_percent_of_the_mean_size": null, "mean_absolute_difference_in_changes_between_members_as_percent_of_their_mean_size": null}}}, {"quantity": "the mean over sites of the level (+1/−1) from the conduction edge, in eV", "methods_and_checks": ["Plane-wave PAW DFT, in periodic amorphous cells of 52 to 72 metal atoms that a learned potential quenched and r²SCAN relaxed. r²SCAN found the structures, and the hybrids are single points there. DD-PBE0 has 1/ε∞ of exact exchange, and HISS is a double range-separated hybrid. \"HSE06, relaxed\" is no single point, but has each structure converged again in HSE06. At each charge DFT relaxed starting structures about the site, and for a full shell that stayed there a learned potential proposed more. The lowest form at the site was taken, which needn't be the lowest in the cell. Where hops were searched, it then settled, step by step, into any lower minimum that it reaches with its electrons kept, either over less than 0.2 eV or, if that minimum is no hop away, by a way no higher than its lowest hop. Values are for the settled form unless they say otherwise. H was searched throughout one sphere, of radius 3.5 Å about an O, so its forms lie at different places. At +1 it's a hydroxyl. At −1 it was searched as H⁻ on metal, and separately as a hydroxyl beside two electrons that metals trap within 4.2 Å of the H, and a level takes the lower of those in each method unless it says otherwise. That second search mostly began by drawing two metals together as the O between them made way, or by making room for a lone pair on any Sn, Sb or Ge. It had no learned potential, hops or settling, so how fast its form arises is unknown, and charge 0 wasn't started from it. A formation energy has the Fermi level at the conduction edge, counts O from ½O₂ and H from ½H₂ at rest, and has Kumagai and Oba's correction for a charge's images. A level (q/q′) is the Fermi level at which those charges tie. Levels are counted from the same method's conduction edge in the perfect cell, with its atoms at rest, so a negative one is in the gap and a positive one in the band. A site that has no such form, as one that traps nothing, has no value. Two sites of a cell that give the same values, as where they lead to one form, count once. The methods share their sites, so they can agree on a difference that is only the sites' scatter, and the margin is only about one standard error of a difference. A random sample of defects was repeated, across some tens of amorphous oxides of In or Sn with various other cations. From each method's conduction edge, 136 levels lay on average 0.53 eV higher in r²SCAN than in the RPA with G₀W₀'s edge, and 0.38 higher in HSE06 (20 and 14% of G₀W₀'s gap). DD-PBE0's and HISS's differed from the RPA's by 2 and 4% of it (root mean squares), though their gaps are 19 and 23% wider. None of those was a one-electron level, or that of a hydroxyl's own search. Shallow forms may ionise in a larger cell. Nothing that this method gives for defects in this film has been checked against measurements. Against six measured amorphous oxides with Sn or Mg, HSE06's gaps were on average 31% too narrow, and HISS's and DD-PBE0's 12 and 15% off (root mean squares). What follows is of the same method in oxides of In, Ga and Zn alone. We found no measured thermodynamic level or formation energy of this defect in an amorphous film, so those and their trends with composition are unchecked. r²SCAN and HSE06 make H a shallow donor in crystalline ZnO, In₂O₃ and β-Ga₂O₃, as H or muonium is observed to be, while DD-PBE0 and HISS put its (+1/−1) level 0.3 eV under β-Ga₂O₃'s conduction edge. In dense amorphous InGaZnO₄ each method makes the lowest H⁺ stabler than the lowest H⁻ up to the conduction edge, in all eight cells, and in HSE06 no neutral atom was stable at any of 58 sites, as measured carriers and muons imply. A hydroxyl beside two trapped electrons, which was searched after that check, is stabler than the cell's lowest H⁺ at the edge in one of them in DD-PBE0 and HISS, and in none in r²SCAN or HSE06. With no bar set, H⁻'s filled level there (at the 50 or so sites where it stood out from the valence band) was on average 27% shallower in HSE06 than a measured state that grows with H but may be OH's, and 3 to 6% deeper in HISS and DD-PBE0. Five of hydrogen's harmonic wavenumbers in crystalline ZnO and In₂O₃ were 5.3% from measured ones in r²SCAN (root mean square, with the stretches' anharmonicity taken out), which just misses our bar of 5%. HSE06's gap of amorphous InGaZnO₄ is 21% under measured ones, and DD-PBE0's and HISS's are 8 to 9% over."], "members": [{"member": "In₂O₃, in cells of 150 atoms, cooled at 30 K/ps", "note": "Over 15 of 18 sites, with a standard error of about 0.08. At 11 of those 15 sites it rests on a form that is shallow in r²SCAN, with a filled level over the conduction edge or within 0.3 eV of it, and half or more of such forms ionised in a larger cell of an In–Ga–Zn oxide.", "r²SCAN": 1.42, "HSE06": 1.31, "DD-PBE0": 1.05, "HISS": 1.02, "HSE06, relaxed": 1.27}, {"member": "In:Si = 14:1, in cells of 152 atoms, cooled at 30 K/ps", "note": "Over 18 of 18 sites, with a standard error of about 0.05. At 12 of those 18 sites it rests on a form that is shallow in r²SCAN, with a filled level over the conduction edge or within 0.3 eV of it, and half or more of such forms ionised in a larger cell of an In–Ga–Zn oxide.", "r²SCAN": 1.36, "HSE06": 1.22, "DD-PBE0": 0.91, "HISS": 0.91, "HSE06, relaxed": 1.18}, {"member": "In:Si = 5:1, in cells of 155 atoms, cooled at 30 K/ps", "note": "Over 17 of 18 sites, with a standard error of about 0.05. At 10 of those 17 sites it rests on a form that is shallow in r²SCAN, with a filled level over the conduction edge or within 0.3 eV of it, and half or more of such forms ionised in a larger cell of an In–Ga–Zn oxide.", "r²SCAN": 0.88, "HSE06": 0.73, "DD-PBE0": 0.35, "HISS": 0.46, "HSE06, relaxed": 0.68}], "agreement": {"margin": 0.11, "all methods": {"on_each_member's_sign": {"agree": 3, "disagree": 0}, "on_each_pair's_order": {"agree": 2, "disagree": 0, "too_close_to_tell": 1}}, "HSE06 against r²SCAN": {"on_each_member's_sign": {"agree": 3, "disagree": 0}, "on_each_pair's_order": {"agree": 2, "disagree": 0, "too_close_to_tell": 1}, "mean_difference": -0.133, "mean_absolute_difference_as_percent_of_the_mean_size": 10.9, "mean_absolute_difference_in_changes_between_members_as_percent_of_their_mean_size": 7.4}, "DD-PBE0 against r²SCAN": {"on_each_member's_sign": {"agree": 3, "disagree": 0}, "on_each_pair's_order": {"agree": 2, "disagree": 0, "too_close_to_tell": 1}, "mean_difference": -0.45, "mean_absolute_difference_as_percent_of_the_mean_size": 36.9, "mean_absolute_difference_in_changes_between_members_as_percent_of_their_mean_size": 29.6}, "HISS against r²SCAN": {"on_each_member's_sign": {"agree": 3, "disagree": 0}, "on_each_pair's_order": {"agree": 2, "disagree": 0, "too_close_to_tell": 1}, "mean_difference": -0.423, "mean_absolute_difference_as_percent_of_the_mean_size": 34.7, "mean_absolute_difference_in_changes_between_members_as_percent_of_their_mean_size": 9.3}, "HSE06, relaxed against r²SCAN": {"on_each_member's_sign": {"agree": 3, "disagree": 0}, "on_each_pair's_order": {"agree": 2, "disagree": 0, "too_close_to_tell": 1}, "mean_difference": -0.177, "mean_absolute_difference_as_percent_of_the_mean_size": 14.5, "mean_absolute_difference_in_changes_between_members_as_percent_of_their_mean_size": 9.3}}}, {"quantity": "the mean over sites of the level (+1/−1) from the conduction edge once each charge has made the most downhill of its lowest few hops, if any, in eV", "methods_and_checks": ["Plane-wave PAW DFT, in periodic amorphous cells of 52 to 72 metal atoms that a learned potential quenched and r²SCAN relaxed. r²SCAN found the structures, and the hybrids are single points there. DD-PBE0 has 1/ε∞ of exact exchange, and HISS is a double range-separated hybrid. \"HSE06, relaxed\" is no single point, but has each structure converged again in HSE06. At each charge DFT relaxed starting structures about the site, and for a full shell that stayed there a learned potential proposed more. The lowest form at the site was taken, which needn't be the lowest in the cell. Where hops were searched, it then settled, step by step, into any lower minimum that it reaches with its electrons kept, either over less than 0.2 eV or, if that minimum is no hop away, by a way no higher than its lowest hop. Values are for the settled form unless they say otherwise. H was searched throughout one sphere, of radius 3.5 Å about an O, so its forms lie at different places. At +1 it's a hydroxyl. At −1 it was searched as H⁻ on metal, and separately as a hydroxyl beside two electrons that metals trap within 4.2 Å of the H, and a level takes the lower of those in each method unless it says otherwise. That second search mostly began by drawing two metals together as the O between them made way, or by making room for a lone pair on any Sn, Sb or Ge. It had no learned potential, hops or settling, so how fast its form arises is unknown, and charge 0 wasn't started from it. A formation energy has the Fermi level at the conduction edge, counts O from ½O₂ and H from ½H₂ at rest, and has Kumagai and Oba's correction for a charge's images. A level (q/q′) is the Fermi level at which those charges tie. Levels are counted from the same method's conduction edge in the perfect cell, with its atoms at rest, so a negative one is in the gap and a positive one in the band. A site that has no such form, as one that traps nothing, has no value. Two sites of a cell that give the same values, as where they lead to one form, count once. The methods share their sites, so they can agree on a difference that is only the sites' scatter, and the margin is only about one standard error of a difference. A random sample of defects was repeated, across some tens of amorphous oxides of In or Sn with various other cations. From each method's conduction edge, 136 levels lay on average 0.53 eV higher in r²SCAN than in the RPA with G₀W₀'s edge, and 0.38 higher in HSE06 (20 and 14% of G₀W₀'s gap). DD-PBE0's and HISS's differed from the RPA's by 2 and 4% of it (root mean squares), though their gaps are 19 and 23% wider. None of those was a one-electron level, or that of a hydroxyl's own search. Shallow forms may ionise in a larger cell. Nothing that this method gives for defects in this film has been checked against measurements. Against six measured amorphous oxides with Sn or Mg, HSE06's gaps were on average 31% too narrow, and HISS's and DD-PBE0's 12 and 15% off (root mean squares). What follows is of the same method in oxides of In, Ga and Zn alone. We found no measured thermodynamic level or formation energy of this defect in an amorphous film, so those and their trends with composition are unchecked. r²SCAN and HSE06 make H a shallow donor in crystalline ZnO, In₂O₃ and β-Ga₂O₃, as H or muonium is observed to be, while DD-PBE0 and HISS put its (+1/−1) level 0.3 eV under β-Ga₂O₃'s conduction edge. In dense amorphous InGaZnO₄ each method makes the lowest H⁺ stabler than the lowest H⁻ up to the conduction edge, in all eight cells, and in HSE06 no neutral atom was stable at any of 58 sites, as measured carriers and muons imply. A hydroxyl beside two trapped electrons, which was searched after that check, is stabler than the cell's lowest H⁺ at the edge in one of them in DD-PBE0 and HISS, and in none in r²SCAN or HSE06. With no bar set, H⁻'s filled level there (at the 50 or so sites where it stood out from the valence band) was on average 27% shallower in HSE06 than a measured state that grows with H but may be OH's, and 3 to 6% deeper in HISS and DD-PBE0. Five of hydrogen's harmonic wavenumbers in crystalline ZnO and In₂O₃ were 5.3% from measured ones in r²SCAN (root mean square, with the stretches' anharmonicity taken out), which just misses our bar of 5%. HSE06's gap of amorphous InGaZnO₄ is 21% under measured ones, and DD-PBE0's and HISS's are 8 to 9% over."], "members": [{"member": "In₂O₃, in cells of 150 atoms, cooled at 30 K/ps", "note": "Over 15 of 18 sites, with a standard error of about 0.08. At 11 of those 15 sites it rests on a form that is shallow in r²SCAN, with a filled level over the conduction edge or within 0.3 eV of it, and half or more of such forms ionised in a larger cell of an In–Ga–Zn oxide.", "r²SCAN": 1.46, "HSE06": 1.35, "DD-PBE0": 1.09, "HISS": 1.05, "HSE06, relaxed": 1.3}, {"member": "In:Si = 14:1, in cells of 152 atoms, cooled at 30 K/ps", "note": "Over 18 of 18 sites, with a standard error of about 0.05. At 12 of those 18 sites it rests on a form that is shallow in r²SCAN, with a filled level over the conduction edge or within 0.3 eV of it, and half or more of such forms ionised in a larger cell of an In–Ga–Zn oxide.", "r²SCAN": 1.36, "HSE06": 1.22, "DD-PBE0": 0.91, "HISS": 0.9, "HSE06, relaxed": 1.17}, {"member": "In:Si = 5:1, in cells of 155 atoms, cooled at 30 K/ps", "note": "Over 17 of 18 sites, with a standard error of about 0.05. At 10 of those 17 sites it rests on a form that is shallow in r²SCAN, with a filled level over the conduction edge or within 0.3 eV of it, and half or more of such forms ionised in a larger cell of an In–Ga–Zn oxide.", "r²SCAN": 0.92, "HSE06": 0.77, "DD-PBE0": 0.39, "HISS": 0.5, "HSE06, relaxed": 0.72}], "agreement": {"margin": 0.11, "all methods": {"on_each_member's_sign": {"agree": 3, "disagree": 0}, "on_each_pair's_order": {"agree": 2, "disagree": 0, "too_close_to_tell": 1}}, "HSE06 against r²SCAN": {"on_each_member's_sign": {"agree": 3, "disagree": 0}, "on_each_pair's_order": {"agree": 2, "disagree": 0, "too_close_to_tell": 1}, "mean_difference": -0.133, "mean_absolute_difference_as_percent_of_the_mean_size": 10.7, "mean_absolute_difference_in_changes_between_members_as_percent_of_their_mean_size": 7.4}, "DD-PBE0 against r²SCAN": {"on_each_member's_sign": {"agree": 3, "disagree": 0}, "on_each_pair's_order": {"agree": 2, "disagree": 0, "too_close_to_tell": 1}, "mean_difference": -0.45, "mean_absolute_difference_as_percent_of_the_mean_size": 36.1, "mean_absolute_difference_in_changes_between_members_as_percent_of_their_mean_size": 29.6}, "HISS against r²SCAN": {"on_each_member's_sign": {"agree": 3, "disagree": 0}, "on_each_pair's_order": {"agree": 2, "disagree": 0, "too_close_to_tell": 1}, "mean_difference": -0.43, "mean_absolute_difference_as_percent_of_the_mean_size": 34.5, "mean_absolute_difference_in_changes_between_members_as_percent_of_their_mean_size": 9.3}, "HSE06, relaxed against r²SCAN": {"on_each_member's_sign": {"agree": 3, "disagree": 0}, "on_each_pair's_order": {"agree": 2, "disagree": 0, "too_close_to_tell": 1}, "mean_difference": -0.183, "mean_absolute_difference_as_percent_of_the_mean_size": 14.7, "mean_absolute_difference_in_changes_between_members_as_percent_of_their_mean_size": 7.4}}}, {"quantity": "the mean over sites of the formation energy at charge +1, in eV", "methods_and_checks": ["Plane-wave PAW DFT, in periodic amorphous cells of 52 to 72 metal atoms that a learned potential quenched and r²SCAN relaxed. r²SCAN found the structures, and the hybrids are single points there. DD-PBE0 has 1/ε∞ of exact exchange, and HISS is a double range-separated hybrid. \"HSE06, relaxed\" is no single point, but has each structure converged again in HSE06. At each charge DFT relaxed starting structures about the site, and for a full shell that stayed there a learned potential proposed more. The lowest form at the site was taken, which needn't be the lowest in the cell. Where hops were searched, it then settled, step by step, into any lower minimum that it reaches with its electrons kept, either over less than 0.2 eV or, if that minimum is no hop away, by a way no higher than its lowest hop. Values are for the settled form unless they say otherwise. H was searched throughout one sphere, of radius 3.5 Å about an O, so its forms lie at different places. At +1 it's a hydroxyl. At −1 it was searched as H⁻ on metal, and separately as a hydroxyl beside two electrons that metals trap within 4.2 Å of the H, and a level takes the lower of those in each method unless it says otherwise. That second search mostly began by drawing two metals together as the O between them made way, or by making room for a lone pair on any Sn, Sb or Ge. It had no learned potential, hops or settling, so how fast its form arises is unknown, and charge 0 wasn't started from it. A formation energy has the Fermi level at the conduction edge, counts O from ½O₂ and H from ½H₂ at rest, and has Kumagai and Oba's correction for a charge's images. A level (q/q′) is the Fermi level at which those charges tie. Levels are counted from the same method's conduction edge in the perfect cell, with its atoms at rest, so a negative one is in the gap and a positive one in the band. A site that has no such form, as one that traps nothing, has no value. Two sites of a cell that give the same values, as where they lead to one form, count once. The methods share their sites, so they can agree on a difference that is only the sites' scatter, and the margin is only about one standard error of a difference. A random sample of defects was repeated, across some tens of amorphous oxides of In or Sn with various other cations. From each method's conduction edge, 136 levels lay on average 0.53 eV higher in r²SCAN than in the RPA with G₀W₀'s edge, and 0.38 higher in HSE06 (20 and 14% of G₀W₀'s gap). DD-PBE0's and HISS's differed from the RPA's by 2 and 4% of it (root mean squares), though their gaps are 19 and 23% wider. None of those was a one-electron level, or that of a hydroxyl's own search. Shallow forms may ionise in a larger cell. Nothing that this method gives for defects in this film has been checked against measurements. Against six measured amorphous oxides with Sn or Mg, HSE06's gaps were on average 31% too narrow, and HISS's and DD-PBE0's 12 and 15% off (root mean squares). What follows is of the same method in oxides of In, Ga and Zn alone. We found no measured thermodynamic level or formation energy of this defect in an amorphous film, so those and their trends with composition are unchecked. r²SCAN and HSE06 make H a shallow donor in crystalline ZnO, In₂O₃ and β-Ga₂O₃, as H or muonium is observed to be, while DD-PBE0 and HISS put its (+1/−1) level 0.3 eV under β-Ga₂O₃'s conduction edge. In dense amorphous InGaZnO₄ each method makes the lowest H⁺ stabler than the lowest H⁻ up to the conduction edge, in all eight cells, and in HSE06 no neutral atom was stable at any of 58 sites, as measured carriers and muons imply. A hydroxyl beside two trapped electrons, which was searched after that check, is stabler than the cell's lowest H⁺ at the edge in one of them in DD-PBE0 and HISS, and in none in r²SCAN or HSE06. With no bar set, H⁻'s filled level there (at the 50 or so sites where it stood out from the valence band) was on average 27% shallower in HSE06 than a measured state that grows with H but may be OH's, and 3 to 6% deeper in HISS and DD-PBE0. Five of hydrogen's harmonic wavenumbers in crystalline ZnO and In₂O₃ were 5.3% from measured ones in r²SCAN (root mean square, with the stretches' anharmonicity taken out), which just misses our bar of 5%. HSE06's gap of amorphous InGaZnO₄ is 21% under measured ones, and DD-PBE0's and HISS's are 8 to 9% over."], "members": [{"member": "In₂O₃, in cells of 150 atoms, cooled at 30 K/ps", "note": "Over 17 of 18 sites, with a standard error of about 0.06.", "r²SCAN": -1.44, "HSE06": -1.35, "DD-PBE0": -1.09, "HISS": -1.0, "HSE06, relaxed": -1.32}, {"member": "In:Si = 14:1, in cells of 152 atoms, cooled at 30 K/ps", "note": "Over 17 of 18 sites, with a standard error of about 0.03.", "r²SCAN": -1.38, "HSE06": -1.29, "DD-PBE0": -0.98, "HISS": -0.97, "HSE06, relaxed": -1.25}, {"member": "In:Si = 5:1, in cells of 155 atoms, cooled at 30 K/ps", "note": "Over 18 of 18 sites, with a standard error of about 0.07.", "r²SCAN": -1.11, "HSE06": -1.0, "DD-PBE0": -0.62, "HISS": -0.7, "HSE06, relaxed": -0.96}], "agreement": {"margin": 0.1, "all methods": {"on_each_member's_sign": {"agree": 3, "disagree": 0}, "on_each_pair's_order": {"agree": 2, "disagree": 0, "too_close_to_tell": 1}}, "HSE06 against r²SCAN": {"on_each_member's_sign": {"agree": 3, "disagree": 0}, "on_each_pair's_order": {"agree": 2, "disagree": 0, "too_close_to_tell": 1}, "mean_difference": 0.0967, "mean_absolute_difference_as_percent_of_the_mean_size": 7.4, "mean_absolute_difference_in_changes_between_members_as_percent_of_their_mean_size": 6.1}, "DD-PBE0 against r²SCAN": {"on_each_member's_sign": {"agree": 3, "disagree": 0}, "on_each_pair's_order": {"agree": 2, "disagree": 0, "too_close_to_tell": 1}, "mean_difference": 0.413, "mean_absolute_difference_as_percent_of_the_mean_size": 31.6, "mean_absolute_difference_in_changes_between_members_as_percent_of_their_mean_size": 42.4}, "HISS against r²SCAN": {"on_each_member's_sign": {"agree": 3, "disagree": 0}, "on_each_pair's_order": {"agree": 2, "disagree": 0, "too_close_to_tell": 1}, "mean_difference": 0.42, "mean_absolute_difference_as_percent_of_the_mean_size": 32.1, "mean_absolute_difference_in_changes_between_members_as_percent_of_their_mean_size": 9.1}, "HSE06, relaxed against r²SCAN": {"on_each_member's_sign": {"agree": 3, "disagree": 0}, "on_each_pair's_order": {"agree": 2, "disagree": 0, "too_close_to_tell": 1}, "mean_difference": 0.133, "mean_absolute_difference_as_percent_of_the_mean_size": 10.2, "mean_absolute_difference_in_changes_between_members_as_percent_of_their_mean_size": 9.1}}}, {"quantity": "the mean over sites of the formation energy at charge −1, in eV", "methods_and_checks": ["Plane-wave PAW DFT, in periodic amorphous cells of 52 to 72 metal atoms that a learned potential quenched and r²SCAN relaxed. r²SCAN found the structures, and the hybrids are single points there. DD-PBE0 has 1/ε∞ of exact exchange, and HISS is a double range-separated hybrid. \"HSE06, relaxed\" is no single point, but has each structure converged again in HSE06. At each charge DFT relaxed starting structures about the site, and for a full shell that stayed there a learned potential proposed more. The lowest form at the site was taken, which needn't be the lowest in the cell. Where hops were searched, it then settled, step by step, into any lower minimum that it reaches with its electrons kept, either over less than 0.2 eV or, if that minimum is no hop away, by a way no higher than its lowest hop. Values are for the settled form unless they say otherwise. H was searched throughout one sphere, of radius 3.5 Å about an O, so its forms lie at different places. At +1 it's a hydroxyl. At −1 it was searched as H⁻ on metal, and separately as a hydroxyl beside two electrons that metals trap within 4.2 Å of the H, and a level takes the lower of those in each method unless it says otherwise. That second search mostly began by drawing two metals together as the O between them made way, or by making room for a lone pair on any Sn, Sb or Ge. It had no learned potential, hops or settling, so how fast its form arises is unknown, and charge 0 wasn't started from it. A formation energy has the Fermi level at the conduction edge, counts O from ½O₂ and H from ½H₂ at rest, and has Kumagai and Oba's correction for a charge's images. A level (q/q′) is the Fermi level at which those charges tie. Levels are counted from the same method's conduction edge in the perfect cell, with its atoms at rest, so a negative one is in the gap and a positive one in the band. A site that has no such form, as one that traps nothing, has no value. Two sites of a cell that give the same values, as where they lead to one form, count once. The methods share their sites, so they can agree on a difference that is only the sites' scatter, and the margin is only about one standard error of a difference. A random sample of defects was repeated, across some tens of amorphous oxides of In or Sn with various other cations. From each method's conduction edge, 136 levels lay on average 0.53 eV higher in r²SCAN than in the RPA with G₀W₀'s edge, and 0.38 higher in HSE06 (20 and 14% of G₀W₀'s gap). DD-PBE0's and HISS's differed from the RPA's by 2 and 4% of it (root mean squares), though their gaps are 19 and 23% wider. None of those was a one-electron level, or that of a hydroxyl's own search. Shallow forms may ionise in a larger cell. Nothing that this method gives for defects in this film has been checked against measurements. Against six measured amorphous oxides with Sn or Mg, HSE06's gaps were on average 31% too narrow, and HISS's and DD-PBE0's 12 and 15% off (root mean squares). What follows is of the same method in oxides of In, Ga and Zn alone. We found no measured thermodynamic level or formation energy of this defect in an amorphous film, so those and their trends with composition are unchecked. r²SCAN and HSE06 make H a shallow donor in crystalline ZnO, In₂O₃ and β-Ga₂O₃, as H or muonium is observed to be, while DD-PBE0 and HISS put its (+1/−1) level 0.3 eV under β-Ga₂O₃'s conduction edge. In dense amorphous InGaZnO₄ each method makes the lowest H⁺ stabler than the lowest H⁻ up to the conduction edge, in all eight cells, and in HSE06 no neutral atom was stable at any of 58 sites, as measured carriers and muons imply. A hydroxyl beside two trapped electrons, which was searched after that check, is stabler than the cell's lowest H⁺ at the edge in one of them in DD-PBE0 and HISS, and in none in r²SCAN or HSE06. With no bar set, H⁻'s filled level there (at the 50 or so sites where it stood out from the valence band) was on average 27% shallower in HSE06 than a measured state that grows with H but may be OH's, and 3 to 6% deeper in HISS and DD-PBE0. Five of hydrogen's harmonic wavenumbers in crystalline ZnO and In₂O₃ were 5.3% from measured ones in r²SCAN (root mean square, with the stretches' anharmonicity taken out), which just misses our bar of 5%. HSE06's gap of amorphous InGaZnO₄ is 21% under measured ones, and DD-PBE0's and HISS's are 8 to 9% over."], "members": [{"member": "In₂O₃, in cells of 150 atoms, cooled at 30 K/ps", "note": "Over 16 of 18 sites, with a standard error of about 0.17. At 11 of those 16 sites it rests on a form that is shallow in r²SCAN, with a filled level over the conduction edge or within 0.3 eV of it, and half or more of such forms ionised in a larger cell of an In–Ga–Zn oxide.", "r²SCAN": 1.44, "HSE06": 1.3, "DD-PBE0": 1.04, "HISS": 1.04, "HSE06, relaxed": 1.24}, {"member": "In:Si = 14:1, in cells of 152 atoms, cooled at 30 K/ps", "note": "Over 18 of 18 sites, with a standard error of about 0.11. At 12 of those 18 sites it rests on a form that is shallow in r²SCAN, with a filled level over the conduction edge or within 0.3 eV of it, and half or more of such forms ionised in a larger cell of an In–Ga–Zn oxide.", "r²SCAN": 1.34, "HSE06": 1.15, "DD-PBE0": 0.85, "HISS": 0.86, "HSE06, relaxed": 1.11}, {"member": "In:Si = 5:1, in cells of 155 atoms, cooled at 30 K/ps", "note": "Over 17 of 18 sites, with a standard error of about 0.12. At 10 of those 17 sites it rests on a form that is shallow in r²SCAN, with a filled level over the conduction edge or within 0.3 eV of it, and half or more of such forms ionised in a larger cell of an In–Ga–Zn oxide.", "r²SCAN": 0.65, "HSE06": 0.45, "DD-PBE0": 0.08, "HISS": 0.21, "HSE06, relaxed": 0.39}], "agreement": {"margin": 0.25, "all methods": {"on_each_member's_sign": {"agree": 2, "disagree": 0, "too_close_to_tell": 1}, "on_each_pair's_order": {"agree": 2, "disagree": 0, "too_close_to_tell": 1}}, "HSE06 against r²SCAN": {"on_each_member's_sign": {"agree": 3, "disagree": 0}, "on_each_pair's_order": {"agree": 2, "disagree": 0, "too_close_to_tell": 1}, "mean_difference": -0.177, "mean_absolute_difference_as_percent_of_the_mean_size": 15.5, "mean_absolute_difference_in_changes_between_members_as_percent_of_their_mean_size": 7.6}, "DD-PBE0 against r²SCAN": {"on_each_member's_sign": {"agree": 2, "disagree": 0, "too_close_to_tell": 1}, "on_each_pair's_order": {"agree": 2, "disagree": 0, "too_close_to_tell": 1}, "mean_difference": -0.487, "mean_absolute_difference_as_percent_of_the_mean_size": 42.6, "mean_absolute_difference_in_changes_between_members_as_percent_of_their_mean_size": 21.5}, "HISS against r²SCAN": {"on_each_member's_sign": {"agree": 2, "disagree": 0, "too_close_to_tell": 1}, "on_each_pair's_order": {"agree": 2, "disagree": 0, "too_close_to_tell": 1}, "mean_difference": -0.44, "mean_absolute_difference_as_percent_of_the_mean_size": 38.5, "mean_absolute_difference_in_changes_between_members_as_percent_of_their_mean_size": 10.1}, "HSE06, relaxed against r²SCAN": {"on_each_member's_sign": {"agree": 3, "disagree": 0}, "on_each_pair's_order": {"agree": 2, "disagree": 0, "too_close_to_tell": 1}, "mean_difference": -0.23, "mean_absolute_difference_as_percent_of_the_mean_size": 20.1, "mean_absolute_difference_in_changes_between_members_as_percent_of_their_mean_size": 7.6}}}, {"quantity": "the mean over sites of the highest filled Kohn–Sham level with over 8% on H, where that is near or over the valence edge, at charge −1, from the conduction edge, in eV", "methods_and_checks": ["Plane-wave PAW DFT, in periodic amorphous cells of 52 to 72 metal atoms that a learned potential quenched and r²SCAN relaxed. r²SCAN found the structures, and the hybrids are single points there. DD-PBE0 has 1/ε∞ of exact exchange, and HISS is a double range-separated hybrid. \"HSE06, relaxed\" is no single point, but has each structure converged again in HSE06. At each charge DFT relaxed starting structures about the site, and for a full shell that stayed there a learned potential proposed more. The lowest form at the site was taken, which needn't be the lowest in the cell. Where hops were searched, it then settled, step by step, into any lower minimum that it reaches with its electrons kept, either over less than 0.2 eV or, if that minimum is no hop away, by a way no higher than its lowest hop. Values are for the settled form unless they say otherwise. H was searched throughout one sphere, of radius 3.5 Å about an O, so its forms lie at different places. At +1 it's a hydroxyl. At −1 it was searched as H⁻ on metal, and separately as a hydroxyl beside two electrons that metals trap within 4.2 Å of the H, and a level takes the lower of those in each method unless it says otherwise. That second search mostly began by drawing two metals together as the O between them made way, or by making room for a lone pair on any Sn, Sb or Ge. It had no learned potential, hops or settling, so how fast its form arises is unknown, and charge 0 wasn't started from it. A formation energy has the Fermi level at the conduction edge, counts O from ½O₂ and H from ½H₂ at rest, and has Kumagai and Oba's correction for a charge's images. A level (q/q′) is the Fermi level at which those charges tie. Levels are counted from the same method's conduction edge in the perfect cell, with its atoms at rest, so a negative one is in the gap and a positive one in the band. A site that has no such form, as one that traps nothing, has no value. Two sites of a cell that give the same values, as where they lead to one form, count once. The methods share their sites, so they can agree on a difference that is only the sites' scatter, and the margin is only about one standard error of a difference. A random sample of defects was repeated, across some tens of amorphous oxides of In or Sn with various other cations. From each method's conduction edge, 136 levels lay on average 0.53 eV higher in r²SCAN than in the RPA with G₀W₀'s edge, and 0.38 higher in HSE06 (20 and 14% of G₀W₀'s gap). DD-PBE0's and HISS's differed from the RPA's by 2 and 4% of it (root mean squares), though their gaps are 19 and 23% wider. None of those was a one-electron level, or that of a hydroxyl's own search. Shallow forms may ionise in a larger cell. Nothing that this method gives for defects in this film has been checked against measurements. Against six measured amorphous oxides with Sn or Mg, HSE06's gaps were on average 31% too narrow, and HISS's and DD-PBE0's 12 and 15% off (root mean squares). What follows is of the same method in oxides of In, Ga and Zn alone. We found no measured thermodynamic level or formation energy of this defect in an amorphous film, so those and their trends with composition are unchecked. r²SCAN and HSE06 make H a shallow donor in crystalline ZnO, In₂O₃ and β-Ga₂O₃, as H or muonium is observed to be, while DD-PBE0 and HISS put its (+1/−1) level 0.3 eV under β-Ga₂O₃'s conduction edge. In dense amorphous InGaZnO₄ each method makes the lowest H⁺ stabler than the lowest H⁻ up to the conduction edge, in all eight cells, and in HSE06 no neutral atom was stable at any of 58 sites, as measured carriers and muons imply. A hydroxyl beside two trapped electrons, which was searched after that check, is stabler than the cell's lowest H⁺ at the edge in one of them in DD-PBE0 and HISS, and in none in r²SCAN or HSE06. With no bar set, H⁻'s filled level there (at the 50 or so sites where it stood out from the valence band) was on average 27% shallower in HSE06 than a measured state that grows with H but may be OH's, and 3 to 6% deeper in HISS and DD-PBE0. Five of hydrogen's harmonic wavenumbers in crystalline ZnO and In₂O₃ were 5.3% from measured ones in r²SCAN (root mean square, with the stretches' anharmonicity taken out), which just misses our bar of 5%. HSE06's gap of amorphous InGaZnO₄ is 21% under measured ones, and DD-PBE0's and HISS's are 8 to 9% over."], "members": [{"member": "In₂O₃, in cells of 150 atoms, cooled at 30 K/ps", "note": "Over 16 of 18 sites, with a standard error of about 0.05. It leaves out any site whose level is buried in the valence band in one of these methods, and so may be too shallow.", "HSE06": -1.42, "DD-PBE0": -2.0, "HISS": -2.21, "HSE06, relaxed": -1.49}, {"member": "In:Si = 14:1, in cells of 152 atoms, cooled at 30 K/ps", "note": "Over 15 of 18 sites, with a standard error of about 0.05. It leaves out any site whose level is buried in the valence band in one of these methods, and so may be too shallow.", "r²SCAN": -0.73, "HSE06": -1.5, "DD-PBE0": -2.19, "HISS": -2.28, "HSE06, relaxed": -1.57}, {"member": "In:Si = 5:1, in cells of 155 atoms, cooled at 30 K/ps", "note": "Over 14 of 18 sites, with a standard error of about 0.06. It leaves out any site whose level is buried in the valence band in one of these methods, and so may be too shallow.", "HSE06": -1.99, "DD-PBE0": -2.88, "HISS": -2.79, "HSE06, relaxed": -2.06}], "agreement": {"margin": 0.09, "all methods": {"on_each_member's_sign": {"agree": 3, "disagree": 0}, "on_each_pair's_order": {"agree": 2, "disagree": 0, "too_close_to_tell": 1}}, "DD-PBE0 against HSE06": {"on_each_member's_sign": {"agree": 3, "disagree": 0}, "on_each_pair's_order": {"agree": 2, "disagree": 0, "too_close_to_tell": 1}, "mean_difference": -0.72, "mean_absolute_difference_as_percent_of_the_mean_size": 44.0, "mean_absolute_difference_in_changes_between_members_as_percent_of_their_mean_size": 54.4}, "HISS against HSE06": {"on_each_member's_sign": {"agree": 3, "disagree": 0}, "on_each_pair's_order": {"agree": 2, "disagree": 0, "too_close_to_tell": 1}, "mean_difference": -0.79, "mean_absolute_difference_as_percent_of_the_mean_size": 48.3, "mean_absolute_difference_in_changes_between_members_as_percent_of_their_mean_size": 3.5}, "HSE06, relaxed against HSE06": {"on_each_member's_sign": {"agree": 3, "disagree": 0}, "on_each_pair's_order": {"agree": 2, "disagree": 0, "too_close_to_tell": 1}, "mean_difference": -0.07, "mean_absolute_difference_as_percent_of_the_mean_size": 4.3, "mean_absolute_difference_in_changes_between_members_as_percent_of_their_mean_size": 0.0}}}, {"quantity": "the mean over sites of the trapped electrons' Kohn–Sham level, where it's the highest filled one, at charge −1, from the conduction edge, in eV", "methods_and_checks": ["Plane-wave PAW DFT, in periodic amorphous cells of 52 to 72 metal atoms that a learned potential quenched and r²SCAN relaxed. r²SCAN found the structures, and the hybrids are single points there. DD-PBE0 has 1/ε∞ of exact exchange, and HISS is a double range-separated hybrid. \"HSE06, relaxed\" is no single point, but has each structure converged again in HSE06. At each charge DFT relaxed starting structures about the site, and for a full shell that stayed there a learned potential proposed more. The lowest form at the site was taken, which needn't be the lowest in the cell. Where hops were searched, it then settled, step by step, into any lower minimum that it reaches with its electrons kept, either over less than 0.2 eV or, if that minimum is no hop away, by a way no higher than its lowest hop. Values are for the settled form unless they say otherwise. H was searched throughout one sphere, of radius 3.5 Å about an O, so its forms lie at different places. At +1 it's a hydroxyl. At −1 it was searched as H⁻ on metal, and separately as a hydroxyl beside two electrons that metals trap within 4.2 Å of the H, and a level takes the lower of those in each method unless it says otherwise. That second search mostly began by drawing two metals together as the O between them made way, or by making room for a lone pair on any Sn, Sb or Ge. It had no learned potential, hops or settling, so how fast its form arises is unknown, and charge 0 wasn't started from it. A formation energy has the Fermi level at the conduction edge, counts O from ½O₂ and H from ½H₂ at rest, and has Kumagai and Oba's correction for a charge's images. A level (q/q′) is the Fermi level at which those charges tie. Levels are counted from the same method's conduction edge in the perfect cell, with its atoms at rest, so a negative one is in the gap and a positive one in the band. A site that has no such form, as one that traps nothing, has no value. Two sites of a cell that give the same values, as where they lead to one form, count once. The methods share their sites, so they can agree on a difference that is only the sites' scatter, and the margin is only about one standard error of a difference. A random sample of defects was repeated, across some tens of amorphous oxides of In or Sn with various other cations. From each method's conduction edge, 136 levels lay on average 0.53 eV higher in r²SCAN than in the RPA with G₀W₀'s edge, and 0.38 higher in HSE06 (20 and 14% of G₀W₀'s gap). DD-PBE0's and HISS's differed from the RPA's by 2 and 4% of it (root mean squares), though their gaps are 19 and 23% wider. None of those was a one-electron level, or that of a hydroxyl's own search. Shallow forms may ionise in a larger cell. Nothing that this method gives for defects in this film has been checked against measurements. Against six measured amorphous oxides with Sn or Mg, HSE06's gaps were on average 31% too narrow, and HISS's and DD-PBE0's 12 and 15% off (root mean squares). What follows is of the same method in oxides of In, Ga and Zn alone. We found no measured thermodynamic level or formation energy of this defect in an amorphous film, so those and their trends with composition are unchecked. r²SCAN and HSE06 make H a shallow donor in crystalline ZnO, In₂O₃ and β-Ga₂O₃, as H or muonium is observed to be, while DD-PBE0 and HISS put its (+1/−1) level 0.3 eV under β-Ga₂O₃'s conduction edge. In dense amorphous InGaZnO₄ each method makes the lowest H⁺ stabler than the lowest H⁻ up to the conduction edge, in all eight cells, and in HSE06 no neutral atom was stable at any of 58 sites, as measured carriers and muons imply. A hydroxyl beside two trapped electrons, which was searched after that check, is stabler than the cell's lowest H⁺ at the edge in one of them in DD-PBE0 and HISS, and in none in r²SCAN or HSE06. With no bar set, H⁻'s filled level there (at the 50 or so sites where it stood out from the valence band) was on average 27% shallower in HSE06 than a measured state that grows with H but may be OH's, and 3 to 6% deeper in HISS and DD-PBE0. Five of hydrogen's harmonic wavenumbers in crystalline ZnO and In₂O₃ were 5.3% from measured ones in r²SCAN (root mean square, with the stretches' anharmonicity taken out), which just misses our bar of 5%. HSE06's gap of amorphous InGaZnO₄ is 21% under measured ones, and DD-PBE0's and HISS's are 8 to 9% over."], "members": [{"member": "In₂O₃, in cells of 150 atoms, cooled at 30 K/ps", "note": "Over 16 of 18 sites, with a standard error of about 0.07. It leaves out any site whose level is buried in the valence band in one of these methods, and so may be too shallow. At 15 of those 16 sites it rests on a form that is shallow in r²SCAN, with a filled level over the conduction edge or within 0.3 eV of it, and half or more of such forms ionised in a larger cell of an In–Ga–Zn oxide.", "r²SCAN": 0.03, "HSE06": -0.4, "DD-PBE0": -0.96, "HISS": -0.86, "HSE06, relaxed": -0.57}, {"member": "In:Si = 14:1, in cells of 152 atoms, cooled at 30 K/ps", "note": "Over 17 of 18 sites, with a standard error of about 0.08. It leaves out any site whose level is buried in the valence band in one of these methods, and so may be too shallow. At 12 of those 17 sites it rests on a form that is shallow in r²SCAN, with a filled level over the conduction edge or within 0.3 eV of it, and half or more of such forms ionised in a larger cell of an In–Ga–Zn oxide.", "r²SCAN": -0.11, "HSE06": -0.58, "DD-PBE0": -1.23, "HISS": -1.04, "HSE06, relaxed": -0.74}, {"member": "In:Si = 5:1, in cells of 155 atoms, cooled at 30 K/ps", "note": "Over 18 of 18 sites, with a standard error of about 0.08. It leaves out any site whose level is buried in the valence band in one of these methods, and so may be too shallow. At 11 of those 18 sites it rests on a form that is shallow in r²SCAN, with a filled level over the conduction edge or within 0.3 eV of it, and half or more of such forms ionised in a larger cell of an In–Ga–Zn oxide.", "r²SCAN": -0.22, "HSE06": -0.7, "DD-PBE0": -1.51, "HISS": -1.15, "HSE06, relaxed": -0.87}], "agreement": {"margin": 0.12, "all methods": {"on_each_member's_sign": {"agree": 1, "disagree": 0, "too_close_to_tell": 2}, "on_each_pair's_order": {"agree": 2, "disagree": 0, "too_close_to_tell": 1}}, "HSE06 against r²SCAN": {"on_each_member's_sign": {"agree": 1, "disagree": 0, "too_close_to_tell": 2}, "on_each_pair's_order": {"agree": 2, "disagree": 0, "too_close_to_tell": 1}, "mean_difference": -0.46, "mean_absolute_difference_as_percent_of_the_mean_size": null, "mean_absolute_difference_in_changes_between_members_as_percent_of_their_mean_size": 20.0}, "DD-PBE0 against r²SCAN": {"on_each_member's_sign": {"agree": 1, "disagree": 0, "too_close_to_tell": 2}, "on_each_pair's_order": {"agree": 2, "disagree": 0, "too_close_to_tell": 1}, "mean_difference": -1.13, "mean_absolute_difference_as_percent_of_the_mean_size": null, "mean_absolute_difference_in_changes_between_members_as_percent_of_their_mean_size": 120.0}, "HISS against r²SCAN": {"on_each_member's_sign": {"agree": 1, "disagree": 0, "too_close_to_tell": 2}, "on_each_pair's_order": {"agree": 2, "disagree": 0, "too_close_to_tell": 1}, "mean_difference": -0.917, "mean_absolute_difference_as_percent_of_the_mean_size": null, "mean_absolute_difference_in_changes_between_members_as_percent_of_their_mean_size": 16.0}, "HSE06, relaxed against r²SCAN": {"on_each_member's_sign": {"agree": 1, "disagree": 0, "too_close_to_tell": 2}, "on_each_pair's_order": {"agree": 2, "disagree": 0, "too_close_to_tell": 1}, "mean_difference": -0.627, "mean_absolute_difference_as_percent_of_the_mean_size": null, "mean_absolute_difference_in_changes_between_members_as_percent_of_their_mean_size": 20.0}}}, {"quantity": "the mean over sites of the level (+1/−1) from the conduction edge with H⁻ alone at −1, in eV", "methods_and_checks": ["Plane-wave PAW DFT, in periodic amorphous cells of 52 to 72 metal atoms that a learned potential quenched and r²SCAN relaxed. r²SCAN found the structures, and the hybrids are single points there. DD-PBE0 has 1/ε∞ of exact exchange, and HISS is a double range-separated hybrid. \"HSE06, relaxed\" is no single point, but has each structure converged again in HSE06. At each charge DFT relaxed starting structures about the site, and for a full shell that stayed there a learned potential proposed more. The lowest form at the site was taken, which needn't be the lowest in the cell. Where hops were searched, it then settled, step by step, into any lower minimum that it reaches with its electrons kept, either over less than 0.2 eV or, if that minimum is no hop away, by a way no higher than its lowest hop. Values are for the settled form unless they say otherwise. H was searched throughout one sphere, of radius 3.5 Å about an O, so its forms lie at different places. At +1 it's a hydroxyl. At −1 it was searched as H⁻ on metal, and separately as a hydroxyl beside two electrons that metals trap within 4.2 Å of the H, and a level takes the lower of those in each method unless it says otherwise. That second search mostly began by drawing two metals together as the O between them made way, or by making room for a lone pair on any Sn, Sb or Ge. It had no learned potential, hops or settling, so how fast its form arises is unknown, and charge 0 wasn't started from it. A formation energy has the Fermi level at the conduction edge, counts O from ½O₂ and H from ½H₂ at rest, and has Kumagai and Oba's correction for a charge's images. A level (q/q′) is the Fermi level at which those charges tie. Levels are counted from the same method's conduction edge in the perfect cell, with its atoms at rest, so a negative one is in the gap and a positive one in the band. A site that has no such form, as one that traps nothing, has no value. Two sites of a cell that give the same values, as where they lead to one form, count once. The methods share their sites, so they can agree on a difference that is only the sites' scatter, and the margin is only about one standard error of a difference. A random sample of defects was repeated, across some tens of amorphous oxides of In or Sn with various other cations. From each method's conduction edge, 136 levels lay on average 0.53 eV higher in r²SCAN than in the RPA with G₀W₀'s edge, and 0.38 higher in HSE06 (20 and 14% of G₀W₀'s gap). DD-PBE0's and HISS's differed from the RPA's by 2 and 4% of it (root mean squares), though their gaps are 19 and 23% wider. None of those was a one-electron level, or that of a hydroxyl's own search. Shallow forms may ionise in a larger cell. Nothing that this method gives for defects in this film has been checked against measurements. Against six measured amorphous oxides with Sn or Mg, HSE06's gaps were on average 31% too narrow, and HISS's and DD-PBE0's 12 and 15% off (root mean squares). What follows is of the same method in oxides of In, Ga and Zn alone. We found no measured thermodynamic level or formation energy of this defect in an amorphous film, so those and their trends with composition are unchecked. r²SCAN and HSE06 make H a shallow donor in crystalline ZnO, In₂O₃ and β-Ga₂O₃, as H or muonium is observed to be, while DD-PBE0 and HISS put its (+1/−1) level 0.3 eV under β-Ga₂O₃'s conduction edge. In dense amorphous InGaZnO₄ each method makes the lowest H⁺ stabler than the lowest H⁻ up to the conduction edge, in all eight cells, and in HSE06 no neutral atom was stable at any of 58 sites, as measured carriers and muons imply. A hydroxyl beside two trapped electrons, which was searched after that check, is stabler than the cell's lowest H⁺ at the edge in one of them in DD-PBE0 and HISS, and in none in r²SCAN or HSE06. With no bar set, H⁻'s filled level there (at the 50 or so sites where it stood out from the valence band) was on average 27% shallower in HSE06 than a measured state that grows with H but may be OH's, and 3 to 6% deeper in HISS and DD-PBE0. Five of hydrogen's harmonic wavenumbers in crystalline ZnO and In₂O₃ were 5.3% from measured ones in r²SCAN (root mean square, with the stretches' anharmonicity taken out), which just misses our bar of 5%. HSE06's gap of amorphous InGaZnO₄ is 21% under measured ones, and DD-PBE0's and HISS's are 8 to 9% over."], "members": [{"member": "In₂O₃, in cells of 150 atoms, cooled at 30 K/ps", "note": "Over 16 of 18 sites, with a standard error of about 0.05.", "r²SCAN": 1.66, "HSE06": 1.56, "DD-PBE0": 1.3, "HISS": 1.18, "HSE06, relaxed": 1.52}, {"member": "In:Si = 14:1, in cells of 152 atoms, cooled at 30 K/ps", "note": "Over 16 of 18 sites, with a standard error of about 0.04.", "r²SCAN": 1.55, "HSE06": 1.44, "DD-PBE0": 1.13, "HISS": 1.09, "HSE06, relaxed": 1.4}, {"member": "In:Si = 5:1, in cells of 155 atoms, cooled at 30 K/ps", "note": "Over 14 of 18 sites, with a standard error of about 0.04.", "r²SCAN": 1.2, "HSE06": 1.08, "DD-PBE0": 0.69, "HISS": 0.74, "HSE06, relaxed": 1.04}], "agreement": {"margin": 0.07, "all methods": {"on_each_member's_sign": {"agree": 3, "disagree": 0}, "on_each_pair's_order": {"agree": 3, "disagree": 0}}, "HSE06 against r²SCAN": {"on_each_member's_sign": {"agree": 3, "disagree": 0}, "on_each_pair's_order": {"agree": 3, "disagree": 0}, "mean_difference": -0.11, "mean_absolute_difference_as_percent_of_the_mean_size": 7.5, "mean_absolute_difference_in_changes_between_members_as_percent_of_their_mean_size": 4.3}, "DD-PBE0 against r²SCAN": {"on_each_member's_sign": {"agree": 3, "disagree": 0}, "on_each_pair's_order": {"agree": 3, "disagree": 0}, "mean_difference": -0.43, "mean_absolute_difference_as_percent_of_the_mean_size": 29.3, "mean_absolute_difference_in_changes_between_members_as_percent_of_their_mean_size": 32.6}, "HISS against r²SCAN": {"on_each_member's_sign": {"agree": 3, "disagree": 0}, "on_each_pair's_order": {"agree": 3, "disagree": 0}, "mean_difference": -0.467, "mean_absolute_difference_as_percent_of_the_mean_size": 31.7, "mean_absolute_difference_in_changes_between_members_as_percent_of_their_mean_size": 4.3}, "HSE06, relaxed against r²SCAN": {"on_each_member's_sign": {"agree": 3, "disagree": 0}, "on_each_pair's_order": {"agree": 3, "disagree": 0}, "mean_difference": -0.15, "mean_absolute_difference_as_percent_of_the_mean_size": 10.2, "mean_absolute_difference_in_changes_between_members_as_percent_of_their_mean_size": 4.3}}}, {"quantity": "the mean over sites of the formation energy at charge −1 with H⁻ alone, in eV", "methods_and_checks": ["Plane-wave PAW DFT, in periodic amorphous cells of 52 to 72 metal atoms that a learned potential quenched and r²SCAN relaxed. r²SCAN found the structures, and the hybrids are single points there. DD-PBE0 has 1/ε∞ of exact exchange, and HISS is a double range-separated hybrid. \"HSE06, relaxed\" is no single point, but has each structure converged again in HSE06. At each charge DFT relaxed starting structures about the site, and for a full shell that stayed there a learned potential proposed more. The lowest form at the site was taken, which needn't be the lowest in the cell. Where hops were searched, it then settled, step by step, into any lower minimum that it reaches with its electrons kept, either over less than 0.2 eV or, if that minimum is no hop away, by a way no higher than its lowest hop. Values are for the settled form unless they say otherwise. H was searched throughout one sphere, of radius 3.5 Å about an O, so its forms lie at different places. At +1 it's a hydroxyl. At −1 it was searched as H⁻ on metal, and separately as a hydroxyl beside two electrons that metals trap within 4.2 Å of the H, and a level takes the lower of those in each method unless it says otherwise. That second search mostly began by drawing two metals together as the O between them made way, or by making room for a lone pair on any Sn, Sb or Ge. It had no learned potential, hops or settling, so how fast its form arises is unknown, and charge 0 wasn't started from it. A formation energy has the Fermi level at the conduction edge, counts O from ½O₂ and H from ½H₂ at rest, and has Kumagai and Oba's correction for a charge's images. A level (q/q′) is the Fermi level at which those charges tie. Levels are counted from the same method's conduction edge in the perfect cell, with its atoms at rest, so a negative one is in the gap and a positive one in the band. A site that has no such form, as one that traps nothing, has no value. Two sites of a cell that give the same values, as where they lead to one form, count once. The methods share their sites, so they can agree on a difference that is only the sites' scatter, and the margin is only about one standard error of a difference. A random sample of defects was repeated, across some tens of amorphous oxides of In or Sn with various other cations. From each method's conduction edge, 136 levels lay on average 0.53 eV higher in r²SCAN than in the RPA with G₀W₀'s edge, and 0.38 higher in HSE06 (20 and 14% of G₀W₀'s gap). DD-PBE0's and HISS's differed from the RPA's by 2 and 4% of it (root mean squares), though their gaps are 19 and 23% wider. None of those was a one-electron level, or that of a hydroxyl's own search. Shallow forms may ionise in a larger cell. Nothing that this method gives for defects in this film has been checked against measurements. Against six measured amorphous oxides with Sn or Mg, HSE06's gaps were on average 31% too narrow, and HISS's and DD-PBE0's 12 and 15% off (root mean squares). What follows is of the same method in oxides of In, Ga and Zn alone. We found no measured thermodynamic level or formation energy of this defect in an amorphous film, so those and their trends with composition are unchecked. r²SCAN and HSE06 make H a shallow donor in crystalline ZnO, In₂O₃ and β-Ga₂O₃, as H or muonium is observed to be, while DD-PBE0 and HISS put its (+1/−1) level 0.3 eV under β-Ga₂O₃'s conduction edge. In dense amorphous InGaZnO₄ each method makes the lowest H⁺ stabler than the lowest H⁻ up to the conduction edge, in all eight cells, and in HSE06 no neutral atom was stable at any of 58 sites, as measured carriers and muons imply. A hydroxyl beside two trapped electrons, which was searched after that check, is stabler than the cell's lowest H⁺ at the edge in one of them in DD-PBE0 and HISS, and in none in r²SCAN or HSE06. With no bar set, H⁻'s filled level there (at the 50 or so sites where it stood out from the valence band) was on average 27% shallower in HSE06 than a measured state that grows with H but may be OH's, and 3 to 6% deeper in HISS and DD-PBE0. Five of hydrogen's harmonic wavenumbers in crystalline ZnO and In₂O₃ were 5.3% from measured ones in r²SCAN (root mean square, with the stretches' anharmonicity taken out), which just misses our bar of 5%. HSE06's gap of amorphous InGaZnO₄ is 21% under measured ones, and DD-PBE0's and HISS's are 8 to 9% over."], "members": [{"member": "In₂O₃, in cells of 150 atoms, cooled at 30 K/ps", "note": "Over 17 of 18 sites, with a standard error of about 0.09.", "r²SCAN": 1.9, "HSE06": 1.79, "DD-PBE0": 1.53, "HISS": 1.38, "HSE06, relaxed": 1.75}, {"member": "In:Si = 14:1, in cells of 152 atoms, cooled at 30 K/ps", "note": "Over 17 of 18 sites, with a standard error of about 0.07.", "r²SCAN": 1.7, "HSE06": 1.59, "DD-PBE0": 1.27, "HISS": 1.19, "HSE06, relaxed": 1.55}, {"member": "In:Si = 5:1, in cells of 155 atoms, cooled at 30 K/ps", "note": "Over 14 of 18 sites, with a standard error of about 0.06.", "r²SCAN": 1.33, "HSE06": 1.2, "DD-PBE0": 0.79, "HISS": 0.81, "HSE06, relaxed": 1.15}], "agreement": {"margin": 0.13, "all methods": {"on_each_member's_sign": {"agree": 3, "disagree": 0}, "on_each_pair's_order": {"agree": 3, "disagree": 0}}, "HSE06 against r²SCAN": {"on_each_member's_sign": {"agree": 3, "disagree": 0}, "on_each_pair's_order": {"agree": 3, "disagree": 0}, "mean_difference": -0.117, "mean_absolute_difference_as_percent_of_the_mean_size": 7.1, "mean_absolute_difference_in_changes_between_members_as_percent_of_their_mean_size": 3.5}, "DD-PBE0 against r²SCAN": {"on_each_member's_sign": {"agree": 3, "disagree": 0}, "on_each_pair's_order": {"agree": 3, "disagree": 0}, "mean_difference": -0.447, "mean_absolute_difference_as_percent_of_the_mean_size": 27.2, "mean_absolute_difference_in_changes_between_members_as_percent_of_their_mean_size": 29.8}, "HISS against r²SCAN": {"on_each_member's_sign": {"agree": 3, "disagree": 0}, "on_each_pair's_order": {"agree": 3, "disagree": 0}, "mean_difference": -0.517, "mean_absolute_difference_as_percent_of_the_mean_size": 31.4, "mean_absolute_difference_in_changes_between_members_as_percent_of_their_mean_size": 1.8}, "HSE06, relaxed against r²SCAN": {"on_each_member's_sign": {"agree": 3, "disagree": 0}, "on_each_pair's_order": {"agree": 3, "disagree": 0}, "mean_difference": -0.16, "mean_absolute_difference_as_percent_of_the_mean_size": 9.7, "mean_absolute_difference_in_changes_between_members_as_percent_of_their_mean_size": 5.3}}}, {"quantity": "the mean over sites of the energy at charge −1 of the hydroxyl beside trapped electrons, over H⁻'s, in eV", "methods_and_checks": ["Plane-wave PAW DFT, in periodic amorphous cells of 52 to 72 metal atoms that a learned potential quenched and r²SCAN relaxed. r²SCAN found the structures, and the hybrids are single points there. DD-PBE0 has 1/ε∞ of exact exchange, and HISS is a double range-separated hybrid. \"HSE06, relaxed\" is no single point, but has each structure converged again in HSE06. At each charge DFT relaxed starting structures about the site, and for a full shell that stayed there a learned potential proposed more. The lowest form at the site was taken, which needn't be the lowest in the cell. Where hops were searched, it then settled, step by step, into any lower minimum that it reaches with its electrons kept, either over less than 0.2 eV or, if that minimum is no hop away, by a way no higher than its lowest hop. Values are for the settled form unless they say otherwise. H was searched throughout one sphere, of radius 3.5 Å about an O, so its forms lie at different places. At +1 it's a hydroxyl. At −1 it was searched as H⁻ on metal, and separately as a hydroxyl beside two electrons that metals trap within 4.2 Å of the H, and a level takes the lower of those in each method unless it says otherwise. That second search mostly began by drawing two metals together as the O between them made way, or by making room for a lone pair on any Sn, Sb or Ge. It had no learned potential, hops or settling, so how fast its form arises is unknown, and charge 0 wasn't started from it. A formation energy has the Fermi level at the conduction edge, counts O from ½O₂ and H from ½H₂ at rest, and has Kumagai and Oba's correction for a charge's images. A level (q/q′) is the Fermi level at which those charges tie. Levels are counted from the same method's conduction edge in the perfect cell, with its atoms at rest, so a negative one is in the gap and a positive one in the band. A site that has no such form, as one that traps nothing, has no value. Two sites of a cell that give the same values, as where they lead to one form, count once. The methods share their sites, so they can agree on a difference that is only the sites' scatter, and the margin is only about one standard error of a difference. A random sample of defects was repeated, across some tens of amorphous oxides of In or Sn with various other cations. From each method's conduction edge, 136 levels lay on average 0.53 eV higher in r²SCAN than in the RPA with G₀W₀'s edge, and 0.38 higher in HSE06 (20 and 14% of G₀W₀'s gap). DD-PBE0's and HISS's differed from the RPA's by 2 and 4% of it (root mean squares), though their gaps are 19 and 23% wider. None of those was a one-electron level, or that of a hydroxyl's own search. Shallow forms may ionise in a larger cell. Nothing that this method gives for defects in this film has been checked against measurements. Against six measured amorphous oxides with Sn or Mg, HSE06's gaps were on average 31% too narrow, and HISS's and DD-PBE0's 12 and 15% off (root mean squares). What follows is of the same method in oxides of In, Ga and Zn alone. We found no measured thermodynamic level or formation energy of this defect in an amorphous film, so those and their trends with composition are unchecked. r²SCAN and HSE06 make H a shallow donor in crystalline ZnO, In₂O₃ and β-Ga₂O₃, as H or muonium is observed to be, while DD-PBE0 and HISS put its (+1/−1) level 0.3 eV under β-Ga₂O₃'s conduction edge. In dense amorphous InGaZnO₄ each method makes the lowest H⁺ stabler than the lowest H⁻ up to the conduction edge, in all eight cells, and in HSE06 no neutral atom was stable at any of 58 sites, as measured carriers and muons imply. A hydroxyl beside two trapped electrons, which was searched after that check, is stabler than the cell's lowest H⁺ at the edge in one of them in DD-PBE0 and HISS, and in none in r²SCAN or HSE06. With no bar set, H⁻'s filled level there (at the 50 or so sites where it stood out from the valence band) was on average 27% shallower in HSE06 than a measured state that grows with H but may be OH's, and 3 to 6% deeper in HISS and DD-PBE0. Five of hydrogen's harmonic wavenumbers in crystalline ZnO and In₂O₃ were 5.3% from measured ones in r²SCAN (root mean square, with the stretches' anharmonicity taken out), which just misses our bar of 5%. HSE06's gap of amorphous InGaZnO₄ is 21% under measured ones, and DD-PBE0's and HISS's are 8 to 9% over."], "members": [{"member": "In₂O₃, in cells of 150 atoms, cooled at 30 K/ps", "note": "Over 15 of 18 sites, with a standard error of about 0.15. At 14 of those 15 sites it rests on a form that is shallow in r²SCAN, with a filled level over the conduction edge or within 0.3 eV of it, and half or more of such forms ionised in a larger cell of an In–Ga–Zn oxide.", "r²SCAN": -0.26, "HSE06": -0.35, "DD-PBE0": -0.34, "HISS": -0.18, "HSE06, relaxed": -0.37}, {"member": "In:Si = 14:1, in cells of 152 atoms, cooled at 30 K/ps", "note": "Over 16 of 18 sites, with a standard error of about 0.09. At 11 of those 16 sites it rests on a form that is shallow in r²SCAN, with a filled level over the conduction edge or within 0.3 eV of it, and half or more of such forms ionised in a larger cell of an In–Ga–Zn oxide.", "r²SCAN": -0.41, "HSE06": -0.5, "DD-PBE0": -0.49, "HISS": -0.36, "HSE06, relaxed": -0.51}, {"member": "In:Si = 5:1, in cells of 155 atoms, cooled at 30 K/ps", "note": "Over 14 of 18 sites, with a standard error of about 0.11. At 10 of those 14 sites it rests on a form that is shallow in r²SCAN, with a filled level over the conduction edge or within 0.3 eV of it, and half or more of such forms ionised in a larger cell of an In–Ga–Zn oxide.", "r²SCAN": -0.71, "HSE06": -0.78, "DD-PBE0": -0.74, "HISS": -0.63, "HSE06, relaxed": -0.79}], "agreement": {"margin": 0.21, "all methods": {"on_each_member's_sign": {"agree": 2, "disagree": 0, "too_close_to_tell": 1}, "on_each_pair's_order": {"agree": 2, "disagree": 0, "too_close_to_tell": 1}}, "HSE06 against r²SCAN": {"on_each_member's_sign": {"agree": 3, "disagree": 0}, "on_each_pair's_order": {"agree": 2, "disagree": 0, "too_close_to_tell": 1}, "mean_difference": -0.0833, "mean_absolute_difference_as_percent_of_the_mean_size": 18.1, "mean_absolute_difference_in_changes_between_members_as_percent_of_their_mean_size": 4.4}, "DD-PBE0 against r²SCAN": {"on_each_member's_sign": {"agree": 3, "disagree": 0}, "on_each_pair's_order": {"agree": 2, "disagree": 0, "too_close_to_tell": 1}, "mean_difference": -0.0633, "mean_absolute_difference_as_percent_of_the_mean_size": 13.8, "mean_absolute_difference_in_changes_between_members_as_percent_of_their_mean_size": 11.1}, "HISS against r²SCAN": {"on_each_member's_sign": {"agree": 2, "disagree": 0, "too_close_to_tell": 1}, "on_each_pair's_order": {"agree": 2, "disagree": 0, "too_close_to_tell": 1}, "mean_difference": 0.07, "mean_absolute_difference_as_percent_of_the_mean_size": 15.2, "mean_absolute_difference_in_changes_between_members_as_percent_of_their_mean_size": 6.7}, "HSE06, relaxed against r²SCAN": {"on_each_member's_sign": {"agree": 3, "disagree": 0}, "on_each_pair's_order": {"agree": 2, "disagree": 0, "too_close_to_tell": 1}, "mean_difference": -0.0967, "mean_absolute_difference_as_percent_of_the_mean_size": 21.0, "mean_absolute_difference_in_changes_between_members_as_percent_of_their_mean_size": 6.7}}}, {"quantity": "the mean over sites of the barrier of the lowest hop found at charge +1 (the proton moves to another O), in eV", "methods_and_checks": ["Plane-wave PAW DFT, in periodic amorphous cells of 52 to 72 metal atoms that a learned potential quenched and r²SCAN relaxed. r²SCAN found the structures, and the hybrids are single points there. DD-PBE0 has 1/ε∞ of exact exchange, and HISS is a double range-separated hybrid. \"HSE06, relaxed\" is no single point, but has each structure converged again in HSE06. At each charge DFT relaxed starting structures about the site, and for a full shell that stayed there a learned potential proposed more. The lowest form at the site was taken, which needn't be the lowest in the cell. Where hops were searched, it then settled, step by step, into any lower minimum that it reaches with its electrons kept, either over less than 0.2 eV or, if that minimum is no hop away, by a way no higher than its lowest hop. Values are for the settled form unless they say otherwise. H was searched throughout one sphere, of radius 3.5 Å about an O, so its forms lie at different places. At +1 it's a hydroxyl. At −1 it was searched as H⁻ on metal, and separately as a hydroxyl beside two electrons that metals trap within 4.2 Å of the H, and a level takes the lower of those in each method unless it says otherwise. That second search mostly began by drawing two metals together as the O between them made way, or by making room for a lone pair on any Sn, Sb or Ge. It had no learned potential, hops or settling, so how fast its form arises is unknown, and charge 0 wasn't started from it. A hop moves an O or H by over 1.5 Å to another site, or changes what an H is bonded to. It keeps any trapped electrons at every minimum and saddle on its way, and in r²SCAN has a barrier back of at least 0.15 eV. Its barrier is r²SCAN's highest saddle over the start, with no zero-point energy or correction for images. Where it has several, those within 0.1 eV of that one were tested too, and some lower ones, as where its prefactor is large. Its rate adds the waiting time over any of them that lengthens the wait by a quarter or more in some method. An untested one may still be the slowest. A rate is along that one way, and counts no time in any minimum but the start. A hop's end may fall further. A single hop may be undone, so these aren't the activation energies of diffusion. A hop is a site's lowest of its sort in r²SCAN, even where the defect would sooner ionise. A site has no value where none of that sort was converged, and may have none where its search suggests a lower one, so those that have one needn't be typical. Nor has it one in a method in which the hop is shallow, with a filled level at its start or a counted saddle over the conduction edge or within 0.3 eV of it. Two sites of a cell that give the same values, as where they lead to one form, count once. The methods share their sites, so they can agree on a difference that is only the sites' scatter, and the margin is only about one standard error of a difference. A random sample of defects was repeated, across some tens of amorphous oxides of In or Sn with various other cations. Against the RPA at the same structures, 227 barriers differed by 14% of their mean in r²SCAN, 8% in HSE06, 7% in DD-PBE0 and 18% in HISS (root mean squares). On average r²SCAN's were 7% lower, and HISS's 7% higher. The following tests are of the same methods in amorphous In–Ga–Zn oxides, and not in this film. Converged again in cells eight times as large, in r²SCAN at the lower cutoff, 61 barriers moved by 0.10 eV (root mean square; 12% of their mean), and most where the defect rearranges the film widely. Nine more had saddles whose filled level lay over r²SCAN's conduction edge or within 0.3 eV of it, and at least four of those ionised. Even with their electrons kept at the defect, the nine fell by 25% on average (17% in HSE06 at those structures), and two by over 75%. Nothing that this method gives for defects in this film has been checked against measurements. Against six measured amorphous oxides with Sn or Mg, HSE06's gaps were on average 31% too narrow, and HISS's and DD-PBE0's 12 and 15% off (root mean squares). What follows is of the same method in oxides of In, Ga and Zn alone. We found no measurement of single hops in a film, or of H⁻'s, so only H⁺'s long-range diffusion was tested. For H⁺ in crystalline In₂O₃, HSE06's diffusivity at 450 °C was 6 times the measured one, within our bar of 30 times, but its activation energy was 44% (0.21 eV) too high, which misses our bar of 25%. In amorphous InGaZnO₄, HSE06's diffusivity (a geometric mean of eight cells) was off from four measured ones by a factor of 12 (from the logarithms' root mean square), within the bar of 30, being about 12 times too low at 100 °C and 19 times too high at 400. Its activation energy was 54% (0.44 eV) over the slope through those four, which misses the bar of 25%, and the other methods' were 46 to 68% over. The search was widened after the first comparison, in which HSE06 had a factor of 14 and 61%. The four are from one study, by way of a later paper's figure, of films rich in H whose ratio we took to be 1:1:1, and don't lie on one line: deuterium's slope up to 200 °C is 0.89 eV, and H's from 300 °C is 1.29. In crystalline ZnO, where we set no bar as measured slopes disagree, HSE06's diffusivity at 300 °C was about 85 times two measured ones, which traps may lower. Models of films' anneals and transistors' drift that were built on like calculations have missed their tests against measurements."], "members": [{"member": "In₂O₃, in cells of 150 atoms, cooled at 30 K/ps", "note": "Over 17 of 18 sites, with a standard error of about 0.06.", "r²SCAN": 0.73, "HSE06": 0.75, "DD-PBE0": 0.75, "HISS": 0.82, "HSE06, relaxed": 0.76}, {"member": "In:Si = 14:1, in cells of 152 atoms, cooled at 30 K/ps", "note": "Over 15 of 18 sites, with a standard error of about 0.03.", "r²SCAN": 0.59, "HSE06": 0.62, "DD-PBE0": 0.62, "HISS": 0.7, "HSE06, relaxed": 0.62}, {"member": "In:Si = 5:1, in cells of 155 atoms, cooled at 30 K/ps", "note": "Over 18 of 18 sites, with a standard error of about 0.06.", "r²SCAN": 0.63, "HSE06": 0.66, "DD-PBE0": 0.67, "HISS": 0.72, "HSE06, relaxed": 0.66}], "agreement": {"margin": 0.09, "all methods": {"on_each_member's_sign": {"agree": 3, "disagree": 0}, "on_each_pair's_order": {"agree": 1, "disagree": 0, "too_close_to_tell": 2}}, "HSE06 against r²SCAN": {"on_each_member's_sign": {"agree": 3, "disagree": 0}, "on_each_pair's_order": {"agree": 1, "disagree": 0, "too_close_to_tell": 2}, "mean_difference": 0.0267, "mean_absolute_difference_as_percent_of_the_mean_size": 4.1, "mean_absolute_difference_in_changes_between_members_as_percent_of_their_mean_size": 7.1}, "DD-PBE0 against r²SCAN": {"on_each_member's_sign": {"agree": 3, "disagree": 0}, "on_each_pair's_order": {"agree": 1, "disagree": 0, "too_close_to_tell": 2}, "mean_difference": 0.03, "mean_absolute_difference_as_percent_of_the_mean_size": 4.6, "mean_absolute_difference_in_changes_between_members_as_percent_of_their_mean_size": 14.3}, "HISS against r²SCAN": {"on_each_member's_sign": {"agree": 3, "disagree": 0}, "on_each_pair's_order": {"agree": 2, "disagree": 0, "too_close_to_tell": 1}, "mean_difference": 0.0967, "mean_absolute_difference_as_percent_of_the_mean_size": 14.9, "mean_absolute_difference_in_changes_between_members_as_percent_of_their_mean_size": 14.3}, "HSE06, relaxed against r²SCAN": {"on_each_member's_sign": {"agree": 3, "disagree": 0}, "on_each_pair's_order": {"agree": 2, "disagree": 0, "too_close_to_tell": 1}, "mean_difference": 0.03, "mean_absolute_difference_as_percent_of_the_mean_size": 4.6, "mean_absolute_difference_in_changes_between_members_as_percent_of_their_mean_size": 0.0}}}, {"quantity": "the mean over sites of log10 of the rate per second of the lowest hop found at charge +1 (the proton moves to another O), at 400 °C", "methods_and_checks": ["Plane-wave PAW DFT, in periodic amorphous cells of 52 to 72 metal atoms that a learned potential quenched and r²SCAN relaxed. r²SCAN found the structures, and the hybrids are single points there. DD-PBE0 has 1/ε∞ of exact exchange, and HISS is a double range-separated hybrid. \"HSE06, relaxed\" is no single point, but has each structure converged again in HSE06. At each charge DFT relaxed starting structures about the site, and for a full shell that stayed there a learned potential proposed more. The lowest form at the site was taken, which needn't be the lowest in the cell. Where hops were searched, it then settled, step by step, into any lower minimum that it reaches with its electrons kept, either over less than 0.2 eV or, if that minimum is no hop away, by a way no higher than its lowest hop. Values are for the settled form unless they say otherwise. H was searched throughout one sphere, of radius 3.5 Å about an O, so its forms lie at different places. At +1 it's a hydroxyl. At −1 it was searched as H⁻ on metal, and separately as a hydroxyl beside two electrons that metals trap within 4.2 Å of the H, and a level takes the lower of those in each method unless it says otherwise. That second search mostly began by drawing two metals together as the O between them made way, or by making room for a lone pair on any Sn, Sb or Ge. It had no learned potential, hops or settling, so how fast its form arises is unknown, and charge 0 wasn't started from it. A hop moves an O or H by over 1.5 Å to another site, or changes what an H is bonded to. It keeps any trapped electrons at every minimum and saddle on its way, and in r²SCAN has a barrier back of at least 0.15 eV. Its barrier is r²SCAN's highest saddle over the start, with no zero-point energy or correction for images. Where it has several, those within 0.1 eV of that one were tested too, and some lower ones, as where its prefactor is large. Its rate adds the waiting time over any of them that lengthens the wait by a quarter or more in some method. An untested one may still be the slowest. A rate is along that one way, and counts no time in any minimum but the start. A hop's end may fall further. A single hop may be undone, so these aren't the activation energies of diffusion. A hop is a site's lowest of its sort in r²SCAN, even where the defect would sooner ionise. A site has no value where none of that sort was converged, and may have none where its search suggests a lower one, so those that have one needn't be typical. Nor has it one in a method in which the hop is shallow, with a filled level at its start or a counted saddle over the conduction edge or within 0.3 eV of it. Rates are from harmonic transition-state theory with quantum modes and no thermal expansion, times Skodje and Truhlar's tunnelling factor for a parabolic barrier. A prefactor is one saddle's rate divided by exp(−barrier/kT), so it includes the zero-point energy, which the barrier leaves out. Every method's rate has r²SCAN's prefactor, in which any other mode within 15 cm⁻¹ of zero counts as 15. Two sites of a cell that give the same values, as where they lead to one form, count once. The methods share their sites, so they can agree on a difference that is only the sites' scatter, and the margin is only about one standard error of a difference. A random sample of defects was repeated, across some tens of amorphous oxides of In or Sn with various other cations. Against the RPA at the same structures, 227 barriers differed by 14% of their mean in r²SCAN, 8% in HSE06, 7% in DD-PBE0 and 18% in HISS (root mean squares). On average r²SCAN's were 7% lower, and HISS's 7% higher. The following tests are of the same methods in amorphous In–Ga–Zn oxides, and not in this film. Converged again in cells eight times as large, in r²SCAN at the lower cutoff, 61 barriers moved by 0.10 eV (root mean square; 12% of their mean), and most where the defect rearranges the film widely. Nine more had saddles whose filled level lay over r²SCAN's conduction edge or within 0.3 eV of it, and at least four of those ionised. Even with their electrons kept at the defect, the nine fell by 25% on average (17% in HSE06 at those structures), and two by over 75%. Nothing that this method gives for defects in this film has been checked against measurements. Against six measured amorphous oxides with Sn or Mg, HSE06's gaps were on average 31% too narrow, and HISS's and DD-PBE0's 12 and 15% off (root mean squares). What follows is of the same method in oxides of In, Ga and Zn alone. We found no measurement of single hops in a film, or of H⁻'s, so only H⁺'s long-range diffusion was tested. For H⁺ in crystalline In₂O₃, HSE06's diffusivity at 450 °C was 6 times the measured one, within our bar of 30 times, but its activation energy was 44% (0.21 eV) too high, which misses our bar of 25%. In amorphous InGaZnO₄, HSE06's diffusivity (a geometric mean of eight cells) was off from four measured ones by a factor of 12 (from the logarithms' root mean square), within the bar of 30, being about 12 times too low at 100 °C and 19 times too high at 400. Its activation energy was 54% (0.44 eV) over the slope through those four, which misses the bar of 25%, and the other methods' were 46 to 68% over. The search was widened after the first comparison, in which HSE06 had a factor of 14 and 61%. The four are from one study, by way of a later paper's figure, of films rich in H whose ratio we took to be 1:1:1, and don't lie on one line: deuterium's slope up to 200 °C is 0.89 eV, and H's from 300 °C is 1.29. In crystalline ZnO, where we set no bar as measured slopes disagree, HSE06's diffusivity at 300 °C was about 85 times two measured ones, which traps may lower. Models of films' anneals and transistors' drift that were built on like calculations have missed their tests against measurements."], "members": [{"member": "In₂O₃, in cells of 150 atoms, cooled at 30 K/ps", "note": "Over 17 of 18 sites, with a standard error of about 0.45.", "r²SCAN": 8.3, "HSE06": 8.1, "DD-PBE0": 8.1, "HISS": 7.6, "HSE06, relaxed": 8.1}, {"member": "In:Si = 14:1, in cells of 152 atoms, cooled at 30 K/ps", "note": "Over 15 of 18 sites, with a standard error of about 0.23.", "r²SCAN": 9.3, "HSE06": 9.1, "DD-PBE0": 9.1, "HISS": 8.5, "HSE06, relaxed": 9.1}, {"member": "In:Si = 5:1, in cells of 155 atoms, cooled at 30 K/ps", "note": "Over 18 of 18 sites, with a standard error of about 0.43.", "r²SCAN": 9.0, "HSE06": 8.8, "DD-PBE0": 8.7, "HISS": 8.3, "HSE06, relaxed": 8.8}], "agreement": {"margin": 0.64, "all methods": {"on_each_member's_sign": {"agree": 3, "disagree": 0}, "on_each_pair's_order": {"agree": 1, "disagree": 0, "too_close_to_tell": 2}}, "HSE06 against r²SCAN": {"on_each_member's_sign": {"agree": 3, "disagree": 0}, "on_each_pair's_order": {"agree": 2, "disagree": 0, "too_close_to_tell": 1}, "mean_difference": -0.2, "mean_absolute_difference_as_percent_of_the_mean_size": 2.3, "mean_absolute_difference_in_changes_between_members_as_percent_of_their_mean_size": 0.0}, "DD-PBE0 against r²SCAN": {"on_each_member's_sign": {"agree": 3, "disagree": 0}, "on_each_pair's_order": {"agree": 1, "disagree": 0, "too_close_to_tell": 2}, "mean_difference": -0.233, "mean_absolute_difference_as_percent_of_the_mean_size": 2.6, "mean_absolute_difference_in_changes_between_members_as_percent_of_their_mean_size": 10.0}, "HISS against r²SCAN": {"on_each_member's_sign": {"agree": 3, "disagree": 0}, "on_each_pair's_order": {"agree": 2, "disagree": 0, "too_close_to_tell": 1}, "mean_difference": -0.733, "mean_absolute_difference_as_percent_of_the_mean_size": 8.3, "mean_absolute_difference_in_changes_between_members_as_percent_of_their_mean_size": 10.0}, "HSE06, relaxed against r²SCAN": {"on_each_member's_sign": {"agree": 3, "disagree": 0}, "on_each_pair's_order": {"agree": 2, "disagree": 0, "too_close_to_tell": 1}, "mean_difference": -0.2, "mean_absolute_difference_as_percent_of_the_mean_size": 2.3, "mean_absolute_difference_in_changes_between_members_as_percent_of_their_mean_size": 0.0}}}, {"quantity": "the mean over sites of the barrier of the lowest hop found at charge −1 (H moves among the metals), in eV", "methods_and_checks": ["Plane-wave PAW DFT, in periodic amorphous cells of 52 to 72 metal atoms that a learned potential quenched and r²SCAN relaxed. r²SCAN found the structures, and the hybrids are single points there. DD-PBE0 has 1/ε∞ of exact exchange, and HISS is a double range-separated hybrid. \"HSE06, relaxed\" is no single point, but has each structure converged again in HSE06. At each charge DFT relaxed starting structures about the site, and for a full shell that stayed there a learned potential proposed more. The lowest form at the site was taken, which needn't be the lowest in the cell. Where hops were searched, it then settled, step by step, into any lower minimum that it reaches with its electrons kept, either over less than 0.2 eV or, if that minimum is no hop away, by a way no higher than its lowest hop. Values are for the settled form unless they say otherwise. H was searched throughout one sphere, of radius 3.5 Å about an O, so its forms lie at different places. At +1 it's a hydroxyl. At −1 it was searched as H⁻ on metal, and separately as a hydroxyl beside two electrons that metals trap within 4.2 Å of the H, and a level takes the lower of those in each method unless it says otherwise. That second search mostly began by drawing two metals together as the O between them made way, or by making room for a lone pair on any Sn, Sb or Ge. It had no learned potential, hops or settling, so how fast its form arises is unknown, and charge 0 wasn't started from it. A hop moves an O or H by over 1.5 Å to another site, or changes what an H is bonded to. It keeps any trapped electrons at every minimum and saddle on its way, and in r²SCAN has a barrier back of at least 0.15 eV. Its barrier is r²SCAN's highest saddle over the start, with no zero-point energy or correction for images. Where it has several, those within 0.1 eV of that one were tested too, and some lower ones, as where its prefactor is large. Its rate adds the waiting time over any of them that lengthens the wait by a quarter or more in some method. An untested one may still be the slowest. A rate is along that one way, and counts no time in any minimum but the start. A hop's end may fall further. A single hop may be undone, so these aren't the activation energies of diffusion. A hop is a site's lowest of its sort in r²SCAN, even where the defect would sooner ionise. A site has no value where none of that sort was converged, and may have none where its search suggests a lower one, so those that have one needn't be typical. Nor has it one in a method in which the hop is shallow, with a filled level at its start or a counted saddle over the conduction edge or within 0.3 eV of it. Two sites of a cell that give the same values, as where they lead to one form, count once. The methods share their sites, so they can agree on a difference that is only the sites' scatter, and the margin is only about one standard error of a difference. A random sample of defects was repeated, across some tens of amorphous oxides of In or Sn with various other cations. Against the RPA at the same structures, 227 barriers differed by 14% of their mean in r²SCAN, 8% in HSE06, 7% in DD-PBE0 and 18% in HISS (root mean squares). On average r²SCAN's were 7% lower, and HISS's 7% higher. The following tests are of the same methods in amorphous In–Ga–Zn oxides, and not in this film. Converged again in cells eight times as large, in r²SCAN at the lower cutoff, 61 barriers moved by 0.10 eV (root mean square; 12% of their mean), and most where the defect rearranges the film widely. Nine more had saddles whose filled level lay over r²SCAN's conduction edge or within 0.3 eV of it, and at least four of those ionised. Even with their electrons kept at the defect, the nine fell by 25% on average (17% in HSE06 at those structures), and two by over 75%. Nothing that this method gives for defects in this film has been checked against measurements. Against six measured amorphous oxides with Sn or Mg, HSE06's gaps were on average 31% too narrow, and HISS's and DD-PBE0's 12 and 15% off (root mean squares). What follows is of the same method in oxides of In, Ga and Zn alone. We found no measurement of single hops in a film, or of H⁻'s, so only H⁺'s long-range diffusion was tested. For H⁺ in crystalline In₂O₃, HSE06's diffusivity at 450 °C was 6 times the measured one, within our bar of 30 times, but its activation energy was 44% (0.21 eV) too high, which misses our bar of 25%. In amorphous InGaZnO₄, HSE06's diffusivity (a geometric mean of eight cells) was off from four measured ones by a factor of 12 (from the logarithms' root mean square), within the bar of 30, being about 12 times too low at 100 °C and 19 times too high at 400. Its activation energy was 54% (0.44 eV) over the slope through those four, which misses the bar of 25%, and the other methods' were 46 to 68% over. The search was widened after the first comparison, in which HSE06 had a factor of 14 and 61%. The four are from one study, by way of a later paper's figure, of films rich in H whose ratio we took to be 1:1:1, and don't lie on one line: deuterium's slope up to 200 °C is 0.89 eV, and H's from 300 °C is 1.29. In crystalline ZnO, where we set no bar as measured slopes disagree, HSE06's diffusivity at 300 °C was about 85 times two measured ones, which traps may lower. Models of films' anneals and transistors' drift that were built on like calculations have missed their tests against measurements."], "members": [{"member": "In₂O₃, in cells of 150 atoms, cooled at 30 K/ps", "note": "Over 15 of 18 sites, with a standard error of about 0.08. In r²SCAN the defect would probably ionise first at 9 of them, and the hop is shallow at 9 of them, where a larger cell would probably lower its barrier.", "HSE06": 0.81, "DD-PBE0": 0.81, "HISS": 0.86, "HSE06, relaxed": 0.8}, {"member": "In:Si = 14:1, in cells of 152 atoms, cooled at 30 K/ps", "note": "Over 12 of 18 sites, with a standard error of about 0.09. In r²SCAN the defect would probably ionise first at 5 of them.", "r²SCAN": 0.84, "HSE06": 0.82, "DD-PBE0": 0.83, "HISS": 0.86, "HSE06, relaxed": 0.82}, {"member": "In:Si = 5:1, in cells of 155 atoms, cooled at 30 K/ps", "note": "Over 12 of 18 sites, with a standard error of about 0.07. In r²SCAN the defect would probably ionise first at 5 of them.", "r²SCAN": 0.77, "HSE06": 0.77, "DD-PBE0": 0.77, "HISS": 0.8, "HSE06, relaxed": 0.77}], "agreement": {"margin": 0.12, "all methods": {"on_each_member's_sign": {"agree": 3, "disagree": 0}, "on_each_pair's_order": {"agree": 0, "disagree": 0, "too_close_to_tell": 3}}, "DD-PBE0 against HSE06": {"on_each_member's_sign": {"agree": 3, "disagree": 0}, "on_each_pair's_order": {"agree": 0, "disagree": 0, "too_close_to_tell": 3}, "mean_difference": 0.00333, "mean_absolute_difference_as_percent_of_the_mean_size": 0.4, "mean_absolute_difference_in_changes_between_members_as_percent_of_their_mean_size": null}, "HISS against HSE06": {"on_each_member's_sign": {"agree": 3, "disagree": 0}, "on_each_pair's_order": {"agree": 0, "disagree": 0, "too_close_to_tell": 3}, "mean_difference": 0.04, "mean_absolute_difference_as_percent_of_the_mean_size": 5.0, "mean_absolute_difference_in_changes_between_members_as_percent_of_their_mean_size": null}, "HSE06, relaxed against HSE06": {"on_each_member's_sign": {"agree": 3, "disagree": 0}, "on_each_pair's_order": {"agree": 0, "disagree": 0, "too_close_to_tell": 3}, "mean_difference": -0.00333, "mean_absolute_difference_as_percent_of_the_mean_size": 0.4, "mean_absolute_difference_in_changes_between_members_as_percent_of_their_mean_size": null}, "r²SCAN against HSE06": {"on_each_member's_sign": {"agree": 2, "disagree": 0}, "on_each_pair's_order": {"agree": 0, "disagree": 0, "too_close_to_tell": 1}, "mean_difference": 0.01, "mean_absolute_difference_as_percent_of_the_mean_size": 1.3, "mean_absolute_difference_in_changes_between_members_as_percent_of_their_mean_size": null}}}, {"quantity": "the mean over sites of log10 of the rate per second of the lowest hop found at charge −1 (H moves among the metals), at 400 °C", "methods_and_checks": ["Plane-wave PAW DFT, in periodic amorphous cells of 52 to 72 metal atoms that a learned potential quenched and r²SCAN relaxed. r²SCAN found the structures, and the hybrids are single points there. DD-PBE0 has 1/ε∞ of exact exchange, and HISS is a double range-separated hybrid. \"HSE06, relaxed\" is no single point, but has each structure converged again in HSE06. At each charge DFT relaxed starting structures about the site, and for a full shell that stayed there a learned potential proposed more. The lowest form at the site was taken, which needn't be the lowest in the cell. Where hops were searched, it then settled, step by step, into any lower minimum that it reaches with its electrons kept, either over less than 0.2 eV or, if that minimum is no hop away, by a way no higher than its lowest hop. Values are for the settled form unless they say otherwise. H was searched throughout one sphere, of radius 3.5 Å about an O, so its forms lie at different places. At +1 it's a hydroxyl. At −1 it was searched as H⁻ on metal, and separately as a hydroxyl beside two electrons that metals trap within 4.2 Å of the H, and a level takes the lower of those in each method unless it says otherwise. That second search mostly began by drawing two metals together as the O between them made way, or by making room for a lone pair on any Sn, Sb or Ge. It had no learned potential, hops or settling, so how fast its form arises is unknown, and charge 0 wasn't started from it. A hop moves an O or H by over 1.5 Å to another site, or changes what an H is bonded to. It keeps any trapped electrons at every minimum and saddle on its way, and in r²SCAN has a barrier back of at least 0.15 eV. Its barrier is r²SCAN's highest saddle over the start, with no zero-point energy or correction for images. Where it has several, those within 0.1 eV of that one were tested too, and some lower ones, as where its prefactor is large. Its rate adds the waiting time over any of them that lengthens the wait by a quarter or more in some method. An untested one may still be the slowest. A rate is along that one way, and counts no time in any minimum but the start. A hop's end may fall further. A single hop may be undone, so these aren't the activation energies of diffusion. A hop is a site's lowest of its sort in r²SCAN, even where the defect would sooner ionise. A site has no value where none of that sort was converged, and may have none where its search suggests a lower one, so those that have one needn't be typical. Nor has it one in a method in which the hop is shallow, with a filled level at its start or a counted saddle over the conduction edge or within 0.3 eV of it. Rates are from harmonic transition-state theory with quantum modes and no thermal expansion, times Skodje and Truhlar's tunnelling factor for a parabolic barrier. A prefactor is one saddle's rate divided by exp(−barrier/kT), so it includes the zero-point energy, which the barrier leaves out. Every method's rate has r²SCAN's prefactor, in which any other mode within 15 cm⁻¹ of zero counts as 15. Two sites of a cell that give the same values, as where they lead to one form, count once. The methods share their sites, so they can agree on a difference that is only the sites' scatter, and the margin is only about one standard error of a difference. A random sample of defects was repeated, across some tens of amorphous oxides of In or Sn with various other cations. Against the RPA at the same structures, 227 barriers differed by 14% of their mean in r²SCAN, 8% in HSE06, 7% in DD-PBE0 and 18% in HISS (root mean squares). On average r²SCAN's were 7% lower, and HISS's 7% higher. The following tests are of the same methods in amorphous In–Ga–Zn oxides, and not in this film. Converged again in cells eight times as large, in r²SCAN at the lower cutoff, 61 barriers moved by 0.10 eV (root mean square; 12% of their mean), and most where the defect rearranges the film widely. Nine more had saddles whose filled level lay over r²SCAN's conduction edge or within 0.3 eV of it, and at least four of those ionised. Even with their electrons kept at the defect, the nine fell by 25% on average (17% in HSE06 at those structures), and two by over 75%. Nothing that this method gives for defects in this film has been checked against measurements. Against six measured amorphous oxides with Sn or Mg, HSE06's gaps were on average 31% too narrow, and HISS's and DD-PBE0's 12 and 15% off (root mean squares). What follows is of the same method in oxides of In, Ga and Zn alone. We found no measurement of single hops in a film, or of H⁻'s, so only H⁺'s long-range diffusion was tested. For H⁺ in crystalline In₂O₃, HSE06's diffusivity at 450 °C was 6 times the measured one, within our bar of 30 times, but its activation energy was 44% (0.21 eV) too high, which misses our bar of 25%. In amorphous InGaZnO₄, HSE06's diffusivity (a geometric mean of eight cells) was off from four measured ones by a factor of 12 (from the logarithms' root mean square), within the bar of 30, being about 12 times too low at 100 °C and 19 times too high at 400. Its activation energy was 54% (0.44 eV) over the slope through those four, which misses the bar of 25%, and the other methods' were 46 to 68% over. The search was widened after the first comparison, in which HSE06 had a factor of 14 and 61%. The four are from one study, by way of a later paper's figure, of films rich in H whose ratio we took to be 1:1:1, and don't lie on one line: deuterium's slope up to 200 °C is 0.89 eV, and H's from 300 °C is 1.29. In crystalline ZnO, where we set no bar as measured slopes disagree, HSE06's diffusivity at 300 °C was about 85 times two measured ones, which traps may lower. Models of films' anneals and transistors' drift that were built on like calculations have missed their tests against measurements."], "members": [{"member": "In₂O₃, in cells of 150 atoms, cooled at 30 K/ps", "note": "Over 15 of 18 sites, with a standard error of about 0.58. In r²SCAN the defect would probably ionise first at 9 of them, and the hop is shallow at 9 of them, where a larger cell would probably lower its barrier.", "HSE06": 7.3, "DD-PBE0": 7.3, "HISS": 6.8, "HSE06, relaxed": 7.3}, {"member": "In:Si = 14:1, in cells of 152 atoms, cooled at 30 K/ps", "note": "Over 12 of 18 sites, with a standard error of about 0.68. In r²SCAN the defect would probably ionise first at 5 of them.", "r²SCAN": 7.0, "HSE06": 7.1, "DD-PBE0": 7.1, "HISS": 6.8, "HSE06, relaxed": 7.1}, {"member": "In:Si = 5:1, in cells of 155 atoms, cooled at 30 K/ps", "note": "Over 12 of 18 sites, with a standard error of about 0.52. In r²SCAN the defect would probably ionise first at 5 of them.", "r²SCAN": 7.2, "HSE06": 7.2, "DD-PBE0": 7.2, "HISS": 7.0, "HSE06, relaxed": 7.2}], "agreement": {"margin": 0.96, "all methods": {"on_each_member's_sign": {"agree": 3, "disagree": 0}, "on_each_pair's_order": {"agree": 0, "disagree": 0, "too_close_to_tell": 3}}, "DD-PBE0 against HSE06": {"on_each_member's_sign": {"agree": 3, "disagree": 0}, "on_each_pair's_order": {"agree": 0, "disagree": 0, "too_close_to_tell": 3}, "mean_difference": 0.0, "mean_absolute_difference_as_percent_of_the_mean_size": 0.0, "mean_absolute_difference_in_changes_between_members_as_percent_of_their_mean_size": null}, "HISS against HSE06": {"on_each_member's_sign": {"agree": 3, "disagree": 0}, "on_each_pair's_order": {"agree": 0, "disagree": 0, "too_close_to_tell": 3}, "mean_difference": -0.333, "mean_absolute_difference_as_percent_of_the_mean_size": 4.6, "mean_absolute_difference_in_changes_between_members_as_percent_of_their_mean_size": null}, "HSE06, relaxed against HSE06": {"on_each_member's_sign": {"agree": 3, "disagree": 0}, "on_each_pair's_order": {"agree": 0, "disagree": 0, "too_close_to_tell": 3}, "mean_difference": 0.0, "mean_absolute_difference_as_percent_of_the_mean_size": 0.0, "mean_absolute_difference_in_changes_between_members_as_percent_of_their_mean_size": null}, "r²SCAN against HSE06": {"on_each_member's_sign": {"agree": 2, "disagree": 0}, "on_each_pair's_order": {"agree": 0, "disagree": 0, "too_close_to_tell": 1}, "mean_difference": -0.05, "mean_absolute_difference_as_percent_of_the_mean_size": 0.7, "mean_absolute_difference_in_changes_between_members_as_percent_of_their_mean_size": null}}}]}